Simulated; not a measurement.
{"series": "On fluorides and fluorinated surfaces, a metal atom takes 1 C₂H₅ in exchange for the surface's halide", "what_changes": "the surface", "about": "These values are gathered from the members' own records, and the series may have further members that aren't given here. A pair of members is compared in the methods that have both. The methods disagree on it if two put it in opposite orders, each by more than any stated margin, and it's otherwise too close to tell if one is within that margin. Signs are counted likewise. A percentage is null where the mean size is within the margin. Agreement between methods doesn't show that they're right.", "quantities": [{"quantity": "the energy to take up the last ligand from its acid, in eV", "methods_and_checks": ["A model of a step in thermal atomic layer etching. Materials and reagents are varied systematically, so this pair needn't be a known or workable etch. Each value is the energy of its equation's right side less the left, so a large positive one is a very unfavourable step. What isn't in square brackets is a gas. Each gas is the one written molecule, though some would condense or form dimers, as those of Al and Ga do strongly. Plane-wave PAW DFT, with no zero-point terms. Learned potentials proposed the structures, r²SCAN+rVV10 converged them, and any other method is a single point on those. RPBE has no dispersion term, so can put a state that dispersion binds, as it does a large adsorbed molecule, far too high. This sort missed our check against the temperatures at which chlorosilanes and TiCl₄ begin to etch fluoride powders, which tests only an order. Over 17 cases, the energy of an atom's whole removal from one flat face in r²SCAN+rVV10 put 28 of 38 like pairs (74%) in the measured order, where the mark was 75% and chance gives 50%. Those cases rest on seven slabs, and no other ligand or sort of surface was tested. With two or more ligands on the atom, one search alone can miss a far lower form. "], "members": [{"member": "AlN(0001), with three F for every four top Al atoms", "note": "[surface] + C₂H₆ → [Al with 1 C₂H₅] + HF. With 1 C₂H₅, 6 of the surface's own F have gone to new sites, and that state's energy includes this, on which the methods can differ much. Its own record lists a doubt.", "r²SCAN+rVV10": 1.69, "RPBE": 2.12, "ωB97M-V": 1.72}, {"member": "BaF₂(111)", "note": "[surface] + C₂H₆ → [Ba with 1 C₂H₅] + HF.", "r²SCAN+rVV10": 3.26, "HSE06-D3(BJ)": 3.1, "rev-vdW-DF2": 3.22, "RPBE": 3.48, "ωB97M-V": 3.19}, {"member": "CaF₂(111)", "note": "[surface] + C₂H₆ → [Ca with 1 C₂H₅] + HF.", "r²SCAN+rVV10": 3.34, "HSE06-D3(BJ)": 3.18, "rev-vdW-DF2": 3.3, "RPBE": 3.55, "ωB97M-V": 3.29}, {"member": "CdF₂(111)", "note": "[surface] + C₂H₆ → [Cd with 1 C₂H₅] + HF. By a learned potential, the surface with 1 C₂H₅ on its Cd atom and 1 F fewer is metastable by about 1.2 eV.", "r²SCAN+rVV10": 2.11, "HSE06-D3(BJ)": 1.9, "rev-vdW-DF2": 1.88, "RPBE": 2.23, "ωB97M-V": 2.15}, {"member": "GaF₃(01-12) at its fivefold site", "note": "[surface] + C₂H₆ → [Ga with 1 C₂H₅] + HF. By a learned potential, the surface with 1 C₂H₅ on its Ga atom and 1 F fewer is metastable by about 0.9 eV.", "r²SCAN+rVV10": 1.41, "HSE06-D3(BJ)": 1.38, "rev-vdW-DF2": 1.28, "RPBE": 1.79}, {"member": "GaF₃(01-12) at its sixfold site", "note": "[surface] + C₂H₆ → [Ga with 1 C₂H₅] + HF. By a learned potential, the surface with 1 C₂H₅ on its Ga atom and 1 F fewer is metastable by about 0.5 eV.", "HSE06-D3(BJ)": 0.7, "rev-vdW-DF2": 0.59, "RPBE": 0.98, "ωB97M-V": 0.7}, {"member": "GaF₃(01-12) with one added GaF₃ unit", "note": "[surface] + C₂H₆ → [Ga with 1 C₂H₅] + HF.", "r²SCAN+rVV10": 0.54, "HSE06-D3(BJ)": 0.42, "rev-vdW-DF2": 0.32, "RPBE": 0.45, "ωB97M-V": 0.46}, {"member": "GaN(0001), with three F for every four top Ga atoms", "note": "[surface] + C₂H₆ → [Ga with 1 C₂H₅] + HF. With 1 C₂H₅, 5 of the surface's own F have gone to new sites, and that state's energy includes this, on which the methods can differ much. Its own record lists a doubt.", "r²SCAN+rVV10": 0.76, "HSE06-D3(BJ)": 0.56, "RPBE": 1.05}, {"member": "HfF₄(-111)", "note": "[surface] + C₂H₆ → [Hf with 1 C₂H₅] + HF. This slab ends otherwise than ZrF₄'s of the same face, with two terminal F on the site for one, so their difference isn't the element's.", "r²SCAN+rVV10": 2.36, "HSE06-D3(BJ)": 2.23, "rev-vdW-DF2": 2.35, "RPBE": 2.76}, {"member": "HfF₄(100)", "note": "[surface] + C₂H₆ → [Hf with 1 C₂H₅] + HF.", "r²SCAN+rVV10": 2.18, "HSE06-D3(BJ)": 2.08, "rev-vdW-DF2": 2.21, "RPBE": 2.65, "ωB97M-V": 2.14}, {"member": "HfF₄(100) with one added HfF₄ unit", "note": "[surface] + C₂H₆ → [Hf with 1 C₂H₅] + HF. It starts from a rebuilt surface, 0.09 eV below the prepared one in r²SCAN+rVV10, in which the Hf atom has 6 F as neighbours. HSE06-D3(BJ), rev-vdW-DF2 and above all RPBE put the prepared surface below the rebuilt one, which shifts their values wherever only one side is rebuilt.", "HSE06-D3(BJ)": 1.96, "rev-vdW-DF2": 2.03}, {"member": "InF₃(01-12)", "note": "[surface] + C₂H₆ → [In with 1 C₂H₅] + HF. By a learned potential, the surface with 1 C₂H₅ on its In atom and 1 F fewer is metastable by about 0.2 eV.", "HSE06-D3(BJ)": 1.38, "rev-vdW-DF2": 1.28, "ωB97M-V": 1.49}, {"member": "LaF₃(0001)", "note": "[surface] + C₂H₆ → [La with 1 C₂H₅] + HF.", "r²SCAN+rVV10": 3.0, "HSE06-D3(BJ)": 2.85, "rev-vdW-DF2": 2.94, "RPBE": 3.29, "ωB97M-V": 2.97}, {"member": "LiF(100)", "note": "[surface] + C₂H₆ → [Li with 1 C₂H₅] + HF.", "r²SCAN+rVV10": 3.85, "HSE06-D3(BJ)": 3.63, "rev-vdW-DF2": 3.79, "RPBE": 3.96, "ωB97M-V": 3.78}, {"member": "MgF₂(110)", "note": "[surface] + C₂H₆ → [Mg with 1 C₂H₅] + HF.", "r²SCAN+rVV10": 3.63, "HSE06-D3(BJ)": 3.48, "rev-vdW-DF2": 3.57, "RPBE": 3.88, "ωB97M-V": 3.57}, {"member": "NiF₂(110)", "note": "[surface] + C₂H₆ → [Ni with 1 C₂H₅] + HF.", "HSE06-D3(BJ)": 2.49, "rev-vdW-DF2": 1.38, "RPBE": 1.96}, {"member": "ScF₃(100) at its fivefold site", "note": "[surface] + C₂H₆ → [Sc with 1 C₂H₅] + HF. Its own record lists a doubt.", "r²SCAN+rVV10": 2.65, "HSE06-D3(BJ)": 2.84, "rev-vdW-DF2": 2.78, "RPBE": 3.55}, {"member": "SnF₄(001)", "note": "[surface] + C₂H₆ → [Sn with 1 C₂H₅] + HF.", "r²SCAN+rVV10": 0.02, "HSE06-D3(BJ)": -0.17, "rev-vdW-DF2": -0.13, "RPBE": 0.23, "ωB97M-V": -0.1}, {"member": "SrF₂(111)", "note": "[surface] + C₂H₆ → [Sr with 1 C₂H₅] + HF.", "r²SCAN+rVV10": 3.31, "HSE06-D3(BJ)": 3.16, "rev-vdW-DF2": 3.28, "ωB97M-V": 3.25}, {"member": "YF₃(010)", "note": "[surface] + C₂H₆ → [Y with 1 C₂H₅] + HF.", "r²SCAN+rVV10": 2.9, "HSE06-D3(BJ)": 2.77, "rev-vdW-DF2": 2.83, "RPBE": 3.16, "ωB97M-V": 2.88}, {"member": "ZnF₂(110)", "note": "[surface] + C₂H₆ → [Zn with 1 C₂H₅] + HF. By a learned potential, the surface with 1 C₂H₅ on its Zn atom and 1 F fewer is metastable by about 0.6 eV.", "r²SCAN+rVV10": 2.14, "HSE06-D3(BJ)": 2.09, "rev-vdW-DF2": 1.99, "RPBE": 2.42, "ωB97M-V": 2.14}, {"member": "amorphous AlF₃", "note": "[surface] + C₂H₆ → [Al with 1 C₂H₅] + HF. Its own record lists a doubt.", "r²SCAN+rVV10": 2.01, "HSE06-D3(BJ)": 1.85, "rev-vdW-DF2": 1.86, "RPBE": 1.96, "ωB97M-V": 1.91}, {"member": "amorphous AlOF", "note": "[surface] + C₂H₆ → [Al with 1 C₂H₅] + HF. It starts from a rebuilt surface, 0.21 eV below the prepared one in r²SCAN+rVV10, in which the Al atom has 4 F and 2 O as neighbours. An O and an F have also traded sites about 5 Å from that atom, which gives 0.05 eV of that gain. Its own record lists a doubt.", "r²SCAN+rVV10": 2.19, "HSE06-D3(BJ)": 1.99, "rev-vdW-DF2": 2.05, "RPBE": 2.32, "ωB97M-V": 2.06}, {"member": "amorphous Al₂O₃ with 7.2 F per nm²", "note": "[surface] + C₂H₆ → [Al with 1 C₂H₅] + HF. With 1 C₂H₅, the Al atom has moved 2.9 Å from its site. The whole face can rebuild to a lower form. Its own record lists a doubt.", "r²SCAN+rVV10": 1.86, "HSE06-D3(BJ)": 1.71, "rev-vdW-DF2": 1.57, "RPBE": 1.54, "ωB97M-V": 1.65}, {"member": "amorphous GaF₃", "note": "[surface] + C₂H₆ → [Ga with 1 C₂H₅] + HF. Its own record lists a doubt.", "HSE06-D3(BJ)": 0.23, "rev-vdW-DF2": 0.18, "RPBE": 0.39, "ωB97M-V": 0.28}, {"member": "amorphous HfF₄", "note": "[surface] + C₂H₆ → [Hf with 1 C₂H₅] + HF. Its own record lists a doubt.", "r²SCAN+rVV10": 2.24, "HSE06-D3(BJ)": 2.16, "rev-vdW-DF2": 2.25, "ωB97M-V": 2.22}, {"member": "amorphous HfOF₂", "note": "[surface] + C₂H₆ → [Hf with 1 C₂H₅] + HF. It starts from a rebuilt surface, 0.24 eV below the prepared one in r²SCAN+rVV10, in which the Hf atom has moved 2.1 Å and has 6 F and 1 O as neighbours. With 1 C₂H₅, 1 of the surface's own F has gone to a new site, and that state's energy includes this, on which the methods can differ much. Its own record lists a doubt.", "r²SCAN+rVV10": 2.36, "HSE06-D3(BJ)": 2.19, "RPBE": 2.33, "ωB97M-V": 2.34}, {"member": "amorphous HfO₂ with 6.7 F per nm²", "note": "[surface] + C₂H₆ → [Hf with 1 C₂H₅] + HF. It starts from a rebuilt surface, 0.21 eV below the prepared one in r²SCAN+rVV10, in which the Hf atom has 5 F and 1 O as neighbours. An O and an F beside that atom have traded sites. The whole face can rebuild to a lower form. Its own record lists a doubt.", "r²SCAN+rVV10": 2.41, "rev-vdW-DF2": 2.35, "ωB97M-V": 2.34}, {"member": "amorphous SiO₂ with 4.1 F per nm²", "note": "[surface] + C₂H₆ → [Si with 1 C₂H₅] + HF. The whole face can rebuild to a lower form. Its own record lists a doubt.", "r²SCAN+rVV10": 1.48, "HSE06-D3(BJ)": 1.3, "rev-vdW-DF2": 1.33, "RPBE": 1.44, "ωB97M-V": 1.38}, {"member": "amorphous ZrF₄", "note": "[surface] + C₂H₆ → [Zr with 1 C₂H₅] + HF. Its own record lists a doubt.", "r²SCAN+rVV10": 2.32, "HSE06-D3(BJ)": 2.11, "rev-vdW-DF2": 2.24, "RPBE": 2.38, "ωB97M-V": 2.34}, {"member": "fluorinated bixbyite In₂O₃(111), with 3.4 F per nm²", "note": "[surface] + C₂H₆ → [In with 1 C₂H₅] + HF. By a learned potential, the surface with 1 C₂H₅ on its In atom and 1 F fewer is metastable by about 1.8 eV.", "r²SCAN+rVV10": 2.08, "HSE06-D3(BJ)": 1.85, "rev-vdW-DF2": 1.89, "RPBE": 2.18, "ωB97M-V": 2.0}, {"member": "fluorinated monoclinic HfO₂(-111), with 18.3 F per nm²", "note": "[surface] + C₂H₆ → [Hf with 1 C₂H₅] + HF. It starts from a rebuilt surface, 1.19 eV below the prepared one in r²SCAN+rVV10, in which the Hf atom has already come out onto the surface, 6.3 Å from its site, and has 6 F as neighbours. An O and an F have also traded sites 8 Å from that atom, which gives 0.2 eV of that gain. With 1 C₂H₅, 1 of the surface's own O has changed site. That state's energy includes this, on which the methods can differ much. With 1 C₂H₅, the Hf atom has moved 6.4 Å from its place in the rebuilt surface. The whole face can rebuild to a lower form. Its own record lists a doubt.", "r²SCAN+rVV10": 2.34, "HSE06-D3(BJ)": 2.36, "rev-vdW-DF2": 2.56, "ωB97M-V": 2.3}, {"member": "fluorinated monoclinic ZrO₂(-111), with 18.0 F per nm²", "note": "[surface] + C₂H₆ → [Zr with 1 C₂H₅] + HF. It starts from a rebuilt surface, 0.85 eV below the prepared one in r²SCAN+rVV10, in which the Zr atom has already come out onto the surface, 6.4 Å from its site, and has 6 F as neighbours. An O and an F have also traded sites 8 Å from that atom, which gives 0.2 eV of that gain. With 1 C₂H₅, 1 of the surface's own O has changed site. That state's energy includes this, on which the methods can differ much. With 1 C₂H₅, the Zr atom has moved 6.5 Å from its place in the rebuilt surface. The whole face can rebuild to a lower form. Its own record lists a doubt.", "r²SCAN+rVV10": 2.19, "HSE06-D3(BJ)": 2.13, "rev-vdW-DF2": 2.35, "RPBE": 3.32, "ωB97M-V": 2.12}, {"member": "fluorinated rutile SnO₂(110), with 9.3 F per nm²", "note": "[surface] + C₂H₆ → [Sn with 1 C₂H₅] + HF. By a learned potential, the surface with 1 C₂H₅ on its Sn atom and 1 F fewer is metastable by about 0.3 eV. Its own record lists a doubt.", "r²SCAN+rVV10": 0.46, "HSE06-D3(BJ)": 0.28, "rev-vdW-DF2": 0.26}, {"member": "fluorinated wurtzite ZnO(10-10), with 11.9 F per nm²", "note": "[surface] + C₂H₆ → [Zn with 1 C₂H₅] + HF. With 1 C₂H₅, 1 of the surface's own O has changed site. That state's energy includes this, on which the methods can differ much. With 1 C₂H₅, the Zn atom has moved 4.5 Å from its site, and is already partly removed. The whole face can rebuild to a lower form.", "r²SCAN+rVV10": 1.33, "HSE06-D3(BJ)": 1.31, "rev-vdW-DF2": 1.16, "RPBE": 1.21}, {"member": "fluorinated α-Al₂O₃(0001), with 10.2 F per nm²", "note": "[surface] + C₂H₆ → [Al with 1 C₂H₅] + HF. It starts from a rebuilt surface, 0.97 eV below the prepared one in r²SCAN+rVV10, in which the Al atom has moved 5.5 Å and has 3 F and 3 O as neighbours. With 1 C₂H₅, 1 of the surface's own F has gone to a new site, and that state's energy includes this, on which the methods can differ much. By a learned potential, the surface with 1 C₂H₅ on its Al atom and 1 F fewer is metastable by about 0.2 eV. Its own record lists a doubt.", "r²SCAN+rVV10": 2.21, "HSE06-D3(BJ)": 1.92, "rev-vdW-DF2": 1.97, "RPBE": 1.99, "ωB97M-V": 2.1}, {"member": "fluorinated α-Al₂O₃(0001), with 15.3 F per nm²", "note": "[surface] + C₂H₆ → [Al with 1 C₂H₅] + HF. Its own record lists a doubt.", "r²SCAN+rVV10": 3.27, "HSE06-D3(BJ)": 3.04, "rev-vdW-DF2": 3.11, "RPBE": 3.45, "ωB97M-V": 3.15}, {"member": "fluorinated β-Ga₂O₃(010), with 11.6 F per nm²", "note": "[surface] + C₂H₆ → [Ga with 1 C₂H₅] + HF. With 1 C₂H₅, 2 of the surface's own F have gone to new sites, and that state's energy includes this, on which the methods can differ much. The whole face can rebuild to a lower form.", "RPBE": 0.69, "ωB97M-V": 1.0}, {"member": "α-AlF₃(01-12) at its fivefold site", "note": "[surface] + C₂H₆ → [Al with 1 C₂H₅] + HF. By a learned potential, the surface with 1 C₂H₅ on its Al atom and 1 F fewer is metastable by about 0.6 eV.", "r²SCAN+rVV10": 2.62, "HSE06-D3(BJ)": 2.54, "rev-vdW-DF2": 2.52, "RPBE": 2.93, "ωB97M-V": 2.56}, {"member": "α-AlF₃(01-12) at its sixfold site", "note": "[surface] + C₂H₆ → [Al with 1 C₂H₅] + HF.", "r²SCAN+rVV10": 2.07, "HSE06-D3(BJ)": 1.96, "rev-vdW-DF2": 1.98, "RPBE": 2.33, "ωB97M-V": 1.98}, {"member": "α-AlF₃(01-12) with one added AlF₃ unit", "note": "[surface] + C₂H₆ → [Al with 1 C₂H₅] + HF.", "r²SCAN+rVV10": 1.96, "HSE06-D3(BJ)": 1.79, "rev-vdW-DF2": 1.81, "RPBE": 1.84, "ωB97M-V": 1.85}, {"member": "α-AlF₃(11-20)", "note": "[surface] + C₂H₆ → [Al with 1 C₂H₅] + HF.", "r²SCAN+rVV10": 1.88, "HSE06-D3(BJ)": 1.74, "rev-vdW-DF2": 1.77, "RPBE": 2.05, "ωB97M-V": 1.78}, {"member": "α-cristobalite SiO₂(101) with 4.9 F per nm²", "note": "[surface] + C₂H₆ → [Si with 1 C₂H₅] + HF.", "r²SCAN+rVV10": 1.42, "rev-vdW-DF2": 1.27, "RPBE": 1.43, "ωB97M-V": 1.33}, {"member": "β-PbF₂(111)", "note": "[surface] + C₂H₆ → [Pb with 1 C₂H₅] + HF. With 1 C₂H₅, 4 of the surface's own F have gone to new sites, and that state's energy includes this, on which the methods can differ much. With a first anionic ligand this site rebuilds locally, which in three cases gained only 0.1 to 0.2 eV in r²SCAN+rVV10. The other methods probably differ mostly over that, and not over the exchange. The vacancy rebuilds likewise. The whole face can rebuild to a lower form. Its own record lists a doubt.", "r²SCAN+rVV10": 2.24, "HSE06-D3(BJ)": 2.58, "rev-vdW-DF2": 3.06, "RPBE": 4.26, "ωB97M-V": 2.25}, {"member": "β-Si₃N₄(0001) with 6.0 F and 6.0 NH per nm²", "note": "[surface] + C₂H₆ → [Si with 1 C₂H₅] + HF. Its own record lists a doubt.", "r²SCAN+rVV10": 1.77, "HSE06-D3(BJ)": 1.56, "rev-vdW-DF2": 1.62, "RPBE": 1.92, "ωB97M-V": 1.65}, {"member": "β-ZrF₄(-111)", "note": "[surface] + C₂H₆ → [Zr with 1 C₂H₅] + HF.", "r²SCAN+rVV10": 2.36, "rev-vdW-DF2": 2.35, "RPBE": 2.63, "ωB97M-V": 2.35}, {"member": "β-ZrF₄(100)", "note": "[surface] + C₂H₆ → [Zr with 1 C₂H₅] + HF.", "r²SCAN+rVV10": 2.12, "HSE06-D3(BJ)": 2.01, "rev-vdW-DF2": 2.15, "RPBE": 2.57, "ωB97M-V": 2.1}, {"member": "β-ZrF₄(100) with one added ZrF₄ unit", "note": "[surface] + C₂H₆ → [Zr with 1 C₂H₅] + HF. It starts from a rebuilt surface, 0.06 eV below the prepared one in r²SCAN+rVV10, in which the Zr atom has 6 F as neighbours. HSE06-D3(BJ), rev-vdW-DF2 and above all RPBE put the prepared surface below the rebuilt one, which shifts their values wherever only one side is rebuilt.", "r²SCAN+rVV10": 2.15, "HSE06-D3(BJ)": 1.86, "rev-vdW-DF2": 1.94, "ωB97M-V": 2.16}]}, {"quantity": "the energy to take up the last ligand from another reagent, in eV", "methods_and_checks": ["A model of a step in thermal atomic layer etching. Materials and reagents are varied systematically, so this pair needn't be a known or workable etch. Each value is the energy of its equation's right side less the left, so a large positive one is a very unfavourable step. What isn't in square brackets is a gas. Each gas is the one written molecule, though some would condense or form dimers, as those of Al and Ga do strongly. Plane-wave PAW DFT, with no zero-point terms. Learned potentials proposed the structures, r²SCAN+rVV10 converged them, and any other method is a single point on those. RPBE has no dispersion term, so can put a state that dispersion binds, as it does a large adsorbed molecule, far too high. This sort missed our check against the temperatures at which chlorosilanes and TiCl₄ begin to etch fluoride powders, which tests only an order. Over 17 cases, the energy of an atom's whole removal from one flat face in r²SCAN+rVV10 put 28 of 38 like pairs (74%) in the measured order, where the mark was 75% and chance gives 50%. Those cases rest on seven slabs, and no other ligand or sort of surface was tested. With two or more ligands on the atom, one search alone can miss a far lower form. "], "members": [{"member": "AlN(0001), with three F for every four top Al atoms", "note": "[surface] + Zn(C₂H₅)₂ → [Al with 1 C₂H₅] + ZnF(C₂H₅). With 1 C₂H₅, 6 of the surface's own F have gone to new sites, and that state's energy includes this, on which the methods can differ much. Its own record lists a doubt.", "HSE06-D3(BJ)": 0.17, "rev-vdW-DF2": 0.48, "RPBE": 0.84, "ωB97M-V": 0.45}, {"member": "CaF₂(111)", "note": "[surface] + Zn(C₂H₅)₂ → [Ca with 1 C₂H₅] + ZnF(C₂H₅).", "r²SCAN+rVV10": 2.02, "HSE06-D3(BJ)": 1.97, "rev-vdW-DF2": 2.03, "ωB97M-V": 2.03}, {"member": "CdF₂(111)", "note": "[surface] + Zn(C₂H₅)₂ → [Cd with 1 C₂H₅] + ZnF(C₂H₅). By a learned potential, the surface with 1 C₂H₅ on its Cd atom and 1 F fewer is metastable by about 1.2 eV.", "r²SCAN+rVV10": 0.8, "HSE06-D3(BJ)": 0.69, "rev-vdW-DF2": 0.61, "ωB97M-V": 0.89}, {"member": "GaF₃(01-12) at its fivefold site", "note": "[surface] + Zn(C₂H₅)₂ → [Ga with 1 C₂H₅] + ZnF(C₂H₅). By a learned potential, the surface with 1 C₂H₅ on its Ga atom and 1 F fewer is metastable by about 0.9 eV.", "r²SCAN+rVV10": 0.09, "HSE06-D3(BJ)": 0.16, "rev-vdW-DF2": 0.01, "RPBE": 0.5, "ωB97M-V": 0.1}, {"member": "GaF₃(01-12) at its sixfold site", "note": "[surface] + Zn(C₂H₅)₂ → [Ga with 1 C₂H₅] + ZnF(C₂H₅). By a learned potential, the surface with 1 C₂H₅ on its Ga atom and 1 F fewer is metastable by about 0.5 eV.", "r²SCAN+rVV10": -0.54, "HSE06-D3(BJ)": -0.52, "rev-vdW-DF2": -0.67, "RPBE": -0.3, "ωB97M-V": -0.56}, {"member": "GaF₃(01-12) with one added GaF₃ unit", "note": "[surface] + Zn(C₂H₅)₂ → [Ga with 1 C₂H₅] + ZnF(C₂H₅).", "r²SCAN+rVV10": -0.78, "HSE06-D3(BJ)": -0.79, "RPBE": -0.83, "ωB97M-V": -0.81}, {"member": "GaN(0001), with three F for every four top Ga atoms", "note": "[surface] + Zn(C₂H₅)₂ → [Ga with 1 C₂H₅] + ZnF(C₂H₅). With 1 C₂H₅, 5 of the surface's own F have gone to new sites, and that state's energy includes this, on which the methods can differ much. Its own record lists a doubt.", "r²SCAN+rVV10": -0.56, "HSE06-D3(BJ)": -0.66, "rev-vdW-DF2": -0.59, "RPBE": -0.23, "ωB97M-V": -0.58}, {"member": "HfF₄(-111)", "note": "[surface] + Zn(C₂H₅)₂ → [Hf with 1 C₂H₅] + ZnF(C₂H₅). This slab ends otherwise than ZrF₄'s of the same face, with two terminal F on the site for one, so their difference isn't the element's.", "HSE06-D3(BJ)": 1.01, "rev-vdW-DF2": 1.08, "RPBE": 1.48, "ωB97M-V": 1.01}, {"member": "HfF₄(100)", "note": "[surface] + Zn(C₂H₅)₂ → [Hf with 1 C₂H₅] + ZnF(C₂H₅).", "r²SCAN+rVV10": 0.86, "HSE06-D3(BJ)": 0.87, "ωB97M-V": 0.88}, {"member": "HfF₄(100) with one added HfF₄ unit", "note": "[surface] + Zn(C₂H₅)₂ → [Hf with 1 C₂H₅] + ZnF(C₂H₅). It starts from a rebuilt surface, 0.09 eV below the prepared one in r²SCAN+rVV10, in which the Hf atom has 6 F as neighbours. HSE06-D3(BJ), rev-vdW-DF2 and above all RPBE put the prepared surface below the rebuilt one, which shifts their values wherever only one side is rebuilt.", "r²SCAN+rVV10": 0.94, "ωB97M-V": 0.99}, {"member": "InF₃(01-12)", "note": "[surface] + Zn(C₂H₅)₂ → [In with 1 C₂H₅] + ZnF(C₂H₅). By a learned potential, the surface with 1 C₂H₅ on its In atom and 1 F fewer is metastable by about 0.2 eV.", "HSE06-D3(BJ)": 0.17, "rev-vdW-DF2": 0.02, "ωB97M-V": 0.23}, {"member": "LaF₃(0001)", "note": "[surface] + Zn(C₂H₅)₂ → [La with 1 C₂H₅] + ZnF(C₂H₅).", "r²SCAN+rVV10": 1.68, "HSE06-D3(BJ)": 1.63, "rev-vdW-DF2": 1.68, "RPBE": 2.01, "ωB97M-V": 1.7}, {"member": "LiF(100)", "note": "[surface] + Zn(C₂H₅)₂ → [Li with 1 C₂H₅] + ZnF(C₂H₅).", "HSE06-D3(BJ)": 2.41, "rev-vdW-DF2": 2.52, "RPBE": 2.68, "ωB97M-V": 2.52}, {"member": "MgF₂(110)", "note": "[surface] + Zn(C₂H₅)₂ → [Mg with 1 C₂H₅] + ZnF(C₂H₅).", "r²SCAN+rVV10": 2.31, "rev-vdW-DF2": 2.3, "RPBE": 2.6, "ωB97M-V": 2.31}, {"member": "NiF₂(110)", "note": "[surface] + Zn(C₂H₅)₂ → [Ni with 1 C₂H₅] + ZnF(C₂H₅).", "r²SCAN+rVV10": 0.94, "HSE06-D3(BJ)": 1.27, "rev-vdW-DF2": 0.12}, {"member": "ScF₃(100) at its fivefold site", "note": "[surface] + Zn(C₂H₅)₂ → [Sc with 1 C₂H₅] + ZnF(C₂H₅). Its own record lists a doubt.", "r²SCAN+rVV10": 1.33, "HSE06-D3(BJ)": 1.63, "rev-vdW-DF2": 1.51, "ωB97M-V": 1.4}, {"member": "SnF₄(001)", "note": "[surface] + Zn(C₂H₅)₂ → [Sn with 1 C₂H₅] + ZnF(C₂H₅).", "r²SCAN+rVV10": -1.3, "rev-vdW-DF2": -1.4, "RPBE": -1.05, "ωB97M-V": -1.36}, {"member": "SrF₂(111)", "note": "[surface] + Zn(C₂H₅)₂ → [Sr with 1 C₂H₅] + ZnF(C₂H₅).", "r²SCAN+rVV10": 1.99, "HSE06-D3(BJ)": 1.94, "rev-vdW-DF2": 2.01, "ωB97M-V": 1.99}, {"member": "ZnF₂(110)", "note": "[surface] + Zn(C₂H₅)₂ → [Zn with 1 C₂H₅] + ZnF(C₂H₅). By a learned potential, the surface with 1 C₂H₅ on its Zn atom and 1 F fewer is metastable by about 0.6 eV.", "r²SCAN+rVV10": 0.82, "HSE06-D3(BJ)": 0.87, "RPBE": 1.14, "ωB97M-V": 0.88}, {"member": "amorphous AlF₃", "note": "[surface] + Zn(C₂H₅)₂ → [Al with 1 C₂H₅] + ZnF(C₂H₅). Its own record lists a doubt.", "r²SCAN+rVV10": 0.69, "HSE06-D3(BJ)": 0.63, "rev-vdW-DF2": 0.6, "RPBE": 0.67, "ωB97M-V": 0.65}, {"member": "amorphous AlOF", "note": "[surface] + Zn(C₂H₅)₂ → [Al with 1 C₂H₅] + ZnF(C₂H₅). It starts from a rebuilt surface, 0.21 eV below the prepared one in r²SCAN+rVV10, in which the Al atom has 4 F and 2 O as neighbours. An O and an F have also traded sites about 5 Å from that atom, which gives 0.05 eV of that gain. Its own record lists a doubt.", "r²SCAN+rVV10": 0.87, "rev-vdW-DF2": 0.78, "ωB97M-V": 0.8}, {"member": "amorphous Al₂O₃ with 7.2 F per nm²", "note": "[surface] + Zn(C₂H₅)₂ → [Al with 1 C₂H₅] + ZnF(C₂H₅). With 1 C₂H₅, the Al atom has moved 2.9 Å from its site. The whole face can rebuild to a lower form. Its own record lists a doubt.", "r²SCAN+rVV10": 0.54, "HSE06-D3(BJ)": 0.49, "rev-vdW-DF2": 0.31, "RPBE": 0.26, "ωB97M-V": 0.38}, {"member": "amorphous GaF₃", "note": "[surface] + Zn(C₂H₅)₂ → [Ga with 1 C₂H₅] + ZnF(C₂H₅). Its own record lists a doubt.", "HSE06-D3(BJ)": -0.99, "rev-vdW-DF2": -1.08, "RPBE": -0.89, "ωB97M-V": -0.99}, {"member": "amorphous HfF₄", "note": "[surface] + Zn(C₂H₅)₂ → [Hf with 1 C₂H₅] + ZnF(C₂H₅). Its own record lists a doubt.", "r²SCAN+rVV10": 0.92, "HSE06-D3(BJ)": 0.94, "rev-vdW-DF2": 0.99, "ωB97M-V": 0.96}, {"member": "amorphous HfOF₂", "note": "[surface] + Zn(C₂H₅)₂ → [Hf with 1 C₂H₅] + ZnF(C₂H₅). It starts from a rebuilt surface, 0.24 eV below the prepared one in r²SCAN+rVV10, in which the Hf atom has moved 2.1 Å and has 6 F and 1 O as neighbours. With 1 C₂H₅, 1 of the surface's own F has gone to a new site, and that state's energy includes this, on which the methods can differ much. Its own record lists a doubt.", "HSE06-D3(BJ)": 0.97, "rev-vdW-DF2": 1.0, "ωB97M-V": 1.08}, {"member": "amorphous HfO₂ with 6.7 F per nm²", "note": "[surface] + Zn(C₂H₅)₂ → [Hf with 1 C₂H₅] + ZnF(C₂H₅). It starts from a rebuilt surface, 0.21 eV below the prepared one in r²SCAN+rVV10, in which the Hf atom has 5 F and 1 O as neighbours. An O and an F beside that atom have traded sites. The whole face can rebuild to a lower form. Its own record lists a doubt.", "r²SCAN+rVV10": 1.09, "rev-vdW-DF2": 1.08, "RPBE": 1.2, "ωB97M-V": 1.07}, {"member": "amorphous ZrF₄", "note": "[surface] + Zn(C₂H₅)₂ → [Zr with 1 C₂H₅] + ZnF(C₂H₅). Its own record lists a doubt.", "r²SCAN+rVV10": 1.01, "HSE06-D3(BJ)": 0.89, "rev-vdW-DF2": 0.97, "RPBE": 1.1, "ωB97M-V": 1.08}, {"member": "fluorinated bixbyite In₂O₃(111), with 3.4 F per nm²", "note": "[surface] + Zn(C₂H₅)₂ → [In with 1 C₂H₅] + ZnF(C₂H₅). By a learned potential, the surface with 1 C₂H₅ on its In atom and 1 F fewer is metastable by about 1.8 eV.", "HSE06-D3(BJ)": 0.63, "rev-vdW-DF2": 0.62, "RPBE": 0.9}, {"member": "fluorinated monoclinic HfO₂(-111), with 18.3 F per nm²", "note": "[surface] + Zn(C₂H₅)₂ → [Hf with 1 C₂H₅] + ZnF(C₂H₅). It starts from a rebuilt surface, 1.19 eV below the prepared one in r²SCAN+rVV10, in which the Hf atom has already come out onto the surface, 6.3 Å from its site, and has 6 F as neighbours. An O and an F have also traded sites 8 Å from that atom, which gives 0.2 eV of that gain. With 1 C₂H₅, 1 of the surface's own O has changed site. That state's energy includes this, on which the methods can differ much. With 1 C₂H₅, the Hf atom has moved 6.4 Å from its place in the rebuilt surface. The whole face can rebuild to a lower form. Its own record lists a doubt.", "r²SCAN+rVV10": 1.02, "HSE06-D3(BJ)": 1.15, "rev-vdW-DF2": 1.3}, {"member": "fluorinated monoclinic ZrO₂(-111), with 18.0 F per nm²", "note": "[surface] + Zn(C₂H₅)₂ → [Zr with 1 C₂H₅] + ZnF(C₂H₅). It starts from a rebuilt surface, 0.85 eV below the prepared one in r²SCAN+rVV10, in which the Zr atom has already come out onto the surface, 6.4 Å from its site, and has 6 F as neighbours. An O and an F have also traded sites 8 Å from that atom, which gives 0.2 eV of that gain. With 1 C₂H₅, 1 of the surface's own O has changed site. That state's energy includes this, on which the methods can differ much. With 1 C₂H₅, the Zr atom has moved 6.5 Å from its place in the rebuilt surface. The whole face can rebuild to a lower form. Its own record lists a doubt.", "r²SCAN+rVV10": 0.87, "HSE06-D3(BJ)": 0.91, "rev-vdW-DF2": 1.09, "RPBE": 2.04, "ωB97M-V": 0.86}, {"member": "fluorinated rutile SnO₂(110), with 9.3 F per nm²", "note": "[surface] + Zn(C₂H₅)₂ → [Sn with 1 C₂H₅] + ZnF(C₂H₅). By a learned potential, the surface with 1 C₂H₅ on its Sn atom and 1 F fewer is metastable by about 0.3 eV. Its own record lists a doubt.", "r²SCAN+rVV10": -0.86, "HSE06-D3(BJ)": -0.94, "rev-vdW-DF2": -1.0, "RPBE": -0.61}, {"member": "fluorinated wurtzite ZnO(10-10), with 11.9 F per nm²", "note": "[surface] + Zn(C₂H₅)₂ → [Zn with 1 C₂H₅] + ZnF(C₂H₅). With 1 C₂H₅, 1 of the surface's own O has changed site. That state's energy includes this, on which the methods can differ much. With 1 C₂H₅, the Zn atom has moved 4.5 Å from its site, and is already partly removed. The whole face can rebuild to a lower form.", "r²SCAN+rVV10": 0.01, "HSE06-D3(BJ)": 0.09, "rev-vdW-DF2": -0.11, "RPBE": -0.08}, {"member": "fluorinated α-Al₂O₃(0001), with 10.2 F per nm²", "note": "[surface] + Zn(C₂H₅)₂ → [Al with 1 C₂H₅] + ZnF(C₂H₅). It starts from a rebuilt surface, 0.97 eV below the prepared one in r²SCAN+rVV10, in which the Al atom has moved 5.5 Å and has 3 F and 3 O as neighbours. With 1 C₂H₅, 1 of the surface's own F has gone to a new site, and that state's energy includes this, on which the methods can differ much. By a learned potential, the surface with 1 C₂H₅ on its Al atom and 1 F fewer is metastable by about 0.2 eV. Its own record lists a doubt.", "r²SCAN+rVV10": 0.89, "HSE06-D3(BJ)": 0.7, "rev-vdW-DF2": 0.7, "RPBE": 0.71, "ωB97M-V": 0.84}, {"member": "fluorinated α-Al₂O₃(0001), with 15.3 F per nm²", "note": "[surface] + Zn(C₂H₅)₂ → [Al with 1 C₂H₅] + ZnF(C₂H₅). Its own record lists a doubt.", "r²SCAN+rVV10": 1.95, "HSE06-D3(BJ)": 1.82, "rev-vdW-DF2": 1.84, "RPBE": 2.17, "ωB97M-V": 1.88}, {"member": "fluorinated β-Ga₂O₃(010), with 11.6 F per nm²", "note": "[surface] + Zn(C₂H₅)₂ → [Ga with 1 C₂H₅] + ZnF(C₂H₅). With 1 C₂H₅, 2 of the surface's own F have gone to new sites, and that state's energy includes this, on which the methods can differ much. The whole face can rebuild to a lower form.", "r²SCAN+rVV10": -0.28, "HSE06-D3(BJ)": -0.53, "rev-vdW-DF2": -0.53, "RPBE": -0.6, "ωB97M-V": -0.26}, {"member": "α-AlF₃(01-12) at its fivefold site", "note": "[surface] + Zn(C₂H₅)₂ → [Al with 1 C₂H₅] + ZnF(C₂H₅). By a learned potential, the surface with 1 C₂H₅ on its Al atom and 1 F fewer is metastable by about 0.6 eV.", "r²SCAN+rVV10": 1.3, "HSE06-D3(BJ)": 1.32, "rev-vdW-DF2": 1.26, "RPBE": 1.65, "ωB97M-V": 1.29}, {"member": "α-AlF₃(01-12) at its sixfold site", "note": "[surface] + Zn(C₂H₅)₂ → [Al with 1 C₂H₅] + ZnF(C₂H₅).", "r²SCAN+rVV10": 0.75, "rev-vdW-DF2": 0.71}, {"member": "α-AlF₃(01-12) with one added AlF₃ unit", "note": "[surface] + Zn(C₂H₅)₂ → [Al with 1 C₂H₅] + ZnF(C₂H₅).", "HSE06-D3(BJ)": 0.57, "rev-vdW-DF2": 0.54, "RPBE": 0.56, "ωB97M-V": 0.59}, {"member": "α-AlF₃(11-20)", "note": "[surface] + Zn(C₂H₅)₂ → [Al with 1 C₂H₅] + ZnF(C₂H₅).", "r²SCAN+rVV10": 0.57, "HSE06-D3(BJ)": 0.52, "rev-vdW-DF2": 0.5, "RPBE": 0.76, "ωB97M-V": 0.52}, {"member": "β-PbF₂(111)", "note": "[surface] + Zn(C₂H₅)₂ → [Pb with 1 C₂H₅] + ZnF(C₂H₅). With 1 C₂H₅, 4 of the surface's own F have gone to new sites, and that state's energy includes this, on which the methods can differ much. With a first anionic ligand this site rebuilds locally, which in three cases gained only 0.1 to 0.2 eV in r²SCAN+rVV10. The other methods probably differ mostly over that, and not over the exchange. The vacancy rebuilds likewise. The whole face can rebuild to a lower form. Its own record lists a doubt.", "r²SCAN+rVV10": 0.92, "rev-vdW-DF2": 1.8, "RPBE": 2.98, "ωB97M-V": 0.99}, {"member": "β-Si₃N₄(0001) with 6.0 F and 6.0 NH per nm²", "note": "[surface] + Zn(C₂H₅)₂ → [Si with 1 C₂H₅] + ZnF(C₂H₅). Its own record lists a doubt.", "r²SCAN+rVV10": 0.45, "HSE06-D3(BJ)": 0.34, "rev-vdW-DF2": 0.35, "RPBE": 0.63, "ωB97M-V": 0.38}, {"member": "β-ZrF₄(-111)", "note": "[surface] + Zn(C₂H₅)₂ → [Zr with 1 C₂H₅] + ZnF(C₂H₅).", "HSE06-D3(BJ)": 1.06, "rev-vdW-DF2": 1.09, "RPBE": 1.35, "ωB97M-V": 1.09}, {"member": "β-ZrF₄(100)", "note": "[surface] + Zn(C₂H₅)₂ → [Zr with 1 C₂H₅] + ZnF(C₂H₅).", "r²SCAN+rVV10": 0.8, "HSE06-D3(BJ)": 0.79, "rev-vdW-DF2": 0.88, "RPBE": 1.29, "ωB97M-V": 0.83}, {"member": "β-ZrF₄(100) with one added ZrF₄ unit", "note": "[surface] + Zn(C₂H₅)₂ → [Zr with 1 C₂H₅] + ZnF(C₂H₅). It starts from a rebuilt surface, 0.06 eV below the prepared one in r²SCAN+rVV10, in which the Zr atom has 6 F as neighbours. HSE06-D3(BJ), rev-vdW-DF2 and above all RPBE put the prepared surface below the rebuilt one, which shifts their values wherever only one side is rebuilt.", "r²SCAN+rVV10": 0.83, "ωB97M-V": 0.9}]}, {"quantity": "the energy for the atom to leave with its ligands, in eV", "methods_and_checks": ["A model of a step in thermal atomic layer etching. Materials and reagents are varied systematically, so this pair needn't be a known or workable etch. Each value is the energy of its equation's right side less the left, so a large positive one is a very unfavourable step. What isn't in square brackets is a gas. Each gas is the one written molecule, though some would condense or form dimers, as those of Al and Ga do strongly. Plane-wave PAW DFT, with no zero-point terms. Learned potentials proposed the structures, r²SCAN+rVV10 converged them, and any other method is a single point on those. RPBE has no dispersion term, so can put a state that dispersion binds, as it does a large adsorbed molecule, far too high. This sort missed our check against the temperatures at which chlorosilanes and TiCl₄ begin to etch fluoride powders, which tests only an order. Over 17 cases, the energy of an atom's whole removal from one flat face in r²SCAN+rVV10 put 28 of 38 like pairs (74%) in the measured order, where the mark was 75% and chance gives 50%. Those cases rest on seven slabs, and no other ligand or sort of surface was tested. With two or more ligands on the atom, one search alone can miss a far lower form. "], "members": [{"member": "BaF₂(111)", "note": "[Ba with 1 C₂H₅] → [vacancy] + BaF(C₂H₅).", "r²SCAN+rVV10": 5.66, "HSE06-D3(BJ)": 5.6, "rev-vdW-DF2": 5.15, "RPBE": 3.72, "ωB97M-V": 5.92}, {"member": "CaF₂(111)", "note": "[Ca with 1 C₂H₅] → [vacancy] + CaF(C₂H₅).", "r²SCAN+rVV10": 6.12, "HSE06-D3(BJ)": 6.09, "rev-vdW-DF2": 5.5, "RPBE": 4.07, "ωB97M-V": 6.22}, {"member": "CdF₂(111)", "note": "[Cd with 1 C₂H₅] → [vacancy] + CdF(C₂H₅). By a learned potential, the surface with 1 C₂H₅ on its Cd atom and 1 F fewer is metastable by about 1.2 eV.", "r²SCAN+rVV10": 3.21, "HSE06-D3(BJ)": 2.75, "rev-vdW-DF2": 2.35, "ωB97M-V": 3.11}, {"member": "GaF₃(01-12) at its fivefold site", "note": "[Ga with 1 C₂H₅] → [vacancy] + GaF₂(C₂H₅). By a learned potential, the surface with 1 C₂H₅ on its Ga atom and 1 F fewer is metastable by about 0.9 eV. In r²SCAN+rVV10 the vacancy can heal by 1.1 eV.", "r²SCAN+rVV10": 3.94, "HSE06-D3(BJ)": 3.35, "rev-vdW-DF2": 2.94, "RPBE": 1.05, "ωB97M-V": 3.71}, {"member": "GaF₃(01-12) at its sixfold site", "note": "[Ga with 1 C₂H₅] → [vacancy] + GaF₂(C₂H₅). By a learned potential, the surface with 1 C₂H₅ on its Ga atom and 1 F fewer is metastable by about 0.5 eV. In r²SCAN+rVV10 the vacancy can heal by 1.0 eV.", "r²SCAN+rVV10": 4.48, "HSE06-D3(BJ)": 3.91, "rev-vdW-DF2": 3.52, "RPBE": 1.63, "ωB97M-V": 4.22}, {"member": "GaF₃(01-12) with one added GaF₃ unit", "note": "[Ga with 1 C₂H₅] → [vacancy] + GaF₂(C₂H₅).", "r²SCAN+rVV10": 3.05, "HSE06-D3(BJ)": 2.56, "rev-vdW-DF2": 2.33, "ωB97M-V": 2.88}, {"member": "HfF₄(-111)", "note": "[Hf with 1 C₂H₅] → [vacancy] + HfF₃(C₂H₅). This slab ends otherwise than ZrF₄'s of the same face, with two terminal F on the site for one, so their difference isn't the element's.", "r²SCAN+rVV10": 2.95, "HSE06-D3(BJ)": 2.8, "RPBE": 0.71, "ωB97M-V": 2.98}, {"member": "HfF₄(100)", "note": "[Hf with 1 C₂H₅] → [vacancy] + HfF₃(C₂H₅).", "r²SCAN+rVV10": 3.82, "HSE06-D3(BJ)": 3.38, "rev-vdW-DF2": 2.75, "RPBE": 0.46, "ωB97M-V": 3.85}, {"member": "HfF₄(100) with one added HfF₄ unit", "note": "[Hf with 1 C₂H₅] → [vacancy] + HfF₃(C₂H₅). It starts from a rebuilt surface, 0.09 eV below the prepared one in r²SCAN+rVV10, in which the Hf atom has 6 F as neighbours. HSE06-D3(BJ), rev-vdW-DF2 and above all RPBE put the prepared surface below the rebuilt one, which shifts their values wherever only one side is rebuilt.", "r²SCAN+rVV10": 2.3, "HSE06-D3(BJ)": 1.88, "rev-vdW-DF2": 1.5, "RPBE": -0.22, "ωB97M-V": 2.31}, {"member": "InF₃(01-12)", "note": "[In with 1 C₂H₅] → [vacancy] + InF₂(C₂H₅). By a learned potential, the surface with 1 C₂H₅ on its In atom and 1 F fewer is metastable by about 0.2 eV.", "r²SCAN+rVV10": 3.78, "HSE06-D3(BJ)": 3.36, "rev-vdW-DF2": 2.91, "RPBE": 1.29, "ωB97M-V": 3.58}, {"member": "LaF₃(0001)", "note": "[La with 1 C₂H₅] → [vacancy] + LaF₂(C₂H₅).", "r²SCAN+rVV10": 6.08, "HSE06-D3(BJ)": 5.71, "rev-vdW-DF2": 5.12, "RPBE": 2.54, "ωB97M-V": 6.32}, {"member": "LiF(100)", "note": "[Li with 1 C₂H₅] → [vacancy] + Li(C₂H₅).", "r²SCAN+rVV10": 3.17, "HSE06-D3(BJ)": 3.35, "rev-vdW-DF2": 2.8, "RPBE": 2.04, "ωB97M-V": 3.06}, {"member": "MgF₂(110)", "note": "[Mg with 1 C₂H₅] → [vacancy] + MgF(C₂H₅). In r²SCAN+rVV10 the vacancy can heal by 1.0 eV.", "r²SCAN+rVV10": 4.8, "HSE06-D3(BJ)": 4.55, "rev-vdW-DF2": 3.96, "RPBE": 2.57, "ωB97M-V": 4.52}, {"member": "NiF₂(110)", "note": "[Ni with 1 C₂H₅] → [vacancy] + NiF(C₂H₅). In r²SCAN+rVV10 another spin of NiF(C₂H₅) lies within 0.3 eV, which the other methods didn't calculate and may prefer. The Ni ion's spin changes, on which methods differ much. In r²SCAN+rVV10 the vacancy can heal by 0.9 eV. HSE06-D3(BJ) is less sure here.", "r²SCAN+rVV10": 4.4, "HSE06-D3(BJ)": 4.02, "rev-vdW-DF2": 3.18}, {"member": "ScF₃(100) at its fivefold site", "note": "[Sc with 1 C₂H₅] → [vacancy] + ScF₂(C₂H₅). In r²SCAN+rVV10 the vacancy can heal by 0.5 eV. Its own record lists a doubt.", "r²SCAN+rVV10": 4.96, "HSE06-D3(BJ)": 5.18, "rev-vdW-DF2": 4.53, "RPBE": 3.6, "ωB97M-V": 4.98}, {"member": "SnF₄(001)", "note": "[Sn with 1 C₂H₅] → [vacancy] + SnF₃(C₂H₅).", "r²SCAN+rVV10": 4.84, "HSE06-D3(BJ)": 4.37, "rev-vdW-DF2": 3.59, "RPBE": 1.52, "ωB97M-V": 4.61}, {"member": "SrF₂(111)", "note": "[Sr with 1 C₂H₅] → [vacancy] + SrF(C₂H₅).", "r²SCAN+rVV10": 6.38, "HSE06-D3(BJ)": 6.3, "rev-vdW-DF2": 5.78, "RPBE": 4.37, "ωB97M-V": 6.49}, {"member": "YF₃(010)", "note": "[Y with 1 C₂H₅] → [vacancy] + YF₂(C₂H₅).", "r²SCAN+rVV10": 6.35, "HSE06-D3(BJ)": 5.81, "rev-vdW-DF2": 5.41, "RPBE": 3.04, "ωB97M-V": 6.48}, {"member": "ZnF₂(110)", "note": "[Zn with 1 C₂H₅] → [vacancy] + ZnF(C₂H₅). By a learned potential, the surface with 1 C₂H₅ on its Zn atom and 1 F fewer is metastable by about 0.6 eV. In r²SCAN+rVV10 the vacancy can heal by 0.7 eV.", "r²SCAN+rVV10": 2.61, "HSE06-D3(BJ)": 2.15, "rev-vdW-DF2": 1.74, "RPBE": 0.08, "ωB97M-V": 2.42}, {"member": "amorphous AlF₃", "note": "[Al with 1 C₂H₅] → [vacancy] + AlF₂(C₂H₅). Its own record lists a doubt.", "r²SCAN+rVV10": 4.25, "HSE06-D3(BJ)": 3.82, "rev-vdW-DF2": 3.58, "RPBE": 2.22, "ωB97M-V": 4.08}, {"member": "amorphous AlOF", "note": "[Al with 1 C₂H₅] → [vacancy] + AlF₂(C₂H₅). It starts from a rebuilt surface, 0.21 eV below the prepared one in r²SCAN+rVV10, in which the Al atom has 4 F and 2 O as neighbours. An O and an F have also traded sites about 5 Å from that atom, which gives 0.05 eV of that gain. Around the vacancy, 1 of the surface's own O has changed site. That state's energy includes this, on which the methods can differ much. In r²SCAN+rVV10 the vacancy can heal by 0.8 eV. Its own record lists a doubt.", "r²SCAN+rVV10": 5.25, "HSE06-D3(BJ)": 4.98, "rev-vdW-DF2": 4.3, "RPBE": 2.22, "ωB97M-V": 5.14}, {"member": "amorphous Al₂O₃ with 7.2 F per nm²", "note": "[Al with 1 C₂H₅] → [vacancy] + AlF₂(C₂H₅). With 1 C₂H₅, the Al atom has moved 2.9 Å from its site. The whole face can rebuild to a lower form. Its own record lists a doubt.", "r²SCAN+rVV10": 3.34, "HSE06-D3(BJ)": 3.23, "rev-vdW-DF2": 2.95, "RPBE": 1.95, "ωB97M-V": 3.31}, {"member": "amorphous GaF₃", "note": "[Ga with 1 C₂H₅] → [vacancy] + GaF₂(C₂H₅). In r²SCAN+rVV10 the vacancy can heal by 0.1 eV. Its own record lists a doubt.", "r²SCAN+rVV10": 3.32, "HSE06-D3(BJ)": 3.05, "rev-vdW-DF2": 2.76, "RPBE": 1.85, "ωB97M-V": 3.24}, {"member": "amorphous HfF₄", "note": "[Hf with 1 C₂H₅] → [vacancy] + HfF₃(C₂H₅). Its own record lists a doubt.", "r²SCAN+rVV10": 3.1, "HSE06-D3(BJ)": 2.8, "rev-vdW-DF2": 2.25, "ωB97M-V": 3.14}, {"member": "amorphous HfOF₂", "note": "[Hf with 1 C₂H₅] → [vacancy] + HfF₃(C₂H₅). It starts from a rebuilt surface, 0.24 eV below the prepared one in r²SCAN+rVV10, in which the Hf atom has moved 2.1 Å and has 6 F and 1 O as neighbours. With 1 C₂H₅, 1 of the surface's own F has gone to a new site, and that state's energy includes this, on which the methods can differ much. Its own record lists a doubt.", "r²SCAN+rVV10": 3.18, "HSE06-D3(BJ)": 2.69, "ωB97M-V": 3.24}, {"member": "amorphous HfO₂ with 6.7 F per nm²", "note": "[Hf with 1 C₂H₅] → [vacancy] + HfF₃(C₂H₅). It starts from a rebuilt surface, 0.21 eV below the prepared one in r²SCAN+rVV10, in which the Hf atom has 5 F and 1 O as neighbours. An O and an F beside that atom have traded sites. Around the vacancy, 1 of the surface's own O has changed site. That state's energy includes this, on which the methods can differ much. The whole face can rebuild to a lower form. Its own record lists a doubt.", "r²SCAN+rVV10": 4.47, "HSE06-D3(BJ)": 4.24, "rev-vdW-DF2": 3.56, "RPBE": 1.8, "ωB97M-V": 4.62}, {"member": "amorphous ZrF₄", "note": "[Zr with 1 C₂H₅] → [vacancy] + ZrF₃(C₂H₅). Its own record lists a doubt.", "r²SCAN+rVV10": 3.08, "HSE06-D3(BJ)": 2.95, "ωB97M-V": 3.05}, {"member": "fluorinated bixbyite In₂O₃(111), with 3.4 F per nm²", "note": "[In with 1 C₂H₅] → [vacancy] + InF₂(C₂H₅). By a learned potential, the surface with 1 C₂H₅ on its In atom and 1 F fewer is metastable by about 1.8 eV.", "r²SCAN+rVV10": 5.02, "HSE06-D3(BJ)": 4.66, "rev-vdW-DF2": 4.0, "RPBE": 2.14, "ωB97M-V": 5.08}, {"member": "fluorinated monoclinic HfO₂(-111), with 18.3 F per nm²", "note": "[Hf with 1 C₂H₅] → [vacancy] + HfF₃(C₂H₅). It starts from a rebuilt surface, 1.19 eV below the prepared one in r²SCAN+rVV10, in which the Hf atom has already come out onto the surface, 6.3 Å from its site, and has 6 F as neighbours. An O and an F have also traded sites 8 Å from that atom, which gives 0.2 eV of that gain. With 1 C₂H₅, 1 of the surface's own O has changed site. That state's energy includes this, on which the methods can differ much. With 1 C₂H₅, the Hf atom has moved 6.4 Å from its place in the rebuilt surface. The whole face can rebuild to a lower form. Its own record lists a doubt.", "r²SCAN+rVV10": 2.79, "HSE06-D3(BJ)": 2.46, "rev-vdW-DF2": 1.9, "RPBE": -0.2, "ωB97M-V": 2.87}, {"member": "fluorinated monoclinic ZrO₂(-111), with 18.0 F per nm²", "note": "[Zr with 1 C₂H₅] → [vacancy] + ZrF₃(C₂H₅). It starts from a rebuilt surface, 0.85 eV below the prepared one in r²SCAN+rVV10, in which the Zr atom has already come out onto the surface, 6.4 Å from its site, and has 6 F as neighbours. An O and an F have also traded sites 8 Å from that atom, which gives 0.2 eV of that gain. With 1 C₂H₅, 1 of the surface's own O has changed site. That state's energy includes this, on which the methods can differ much. With 1 C₂H₅, the Zr atom has moved 6.5 Å from its place in the rebuilt surface. The whole face can rebuild to a lower form. Its own record lists a doubt.", "r²SCAN+rVV10": 2.91, "HSE06-D3(BJ)": 2.66, "rev-vdW-DF2": 2.12, "RPBE": -0.01, "ωB97M-V": 2.99}, {"member": "fluorinated rutile SnO₂(110), with 9.3 F per nm²", "note": "[Sn with 1 C₂H₅] → [vacancy] + SnF₃(C₂H₅). By a learned potential, the surface with 1 C₂H₅ on its Sn atom and 1 F fewer is metastable by about 0.3 eV. Its own record lists a doubt.", "r²SCAN+rVV10": 5.79, "HSE06-D3(BJ)": 5.61, "rev-vdW-DF2": 4.62}, {"member": "fluorinated wurtzite ZnO(10-10), with 11.9 F per nm²", "note": "[Zn with 1 C₂H₅] → [vacancy] + ZnF(C₂H₅). With 1 C₂H₅, 1 of the surface's own O has changed site. That state's energy includes this, on which the methods can differ much. With 1 C₂H₅, the Zn atom has moved 4.5 Å from its site, and is already partly removed. Around the vacancy, 1 of the surface's own O has changed site. That state's energy includes this, on which the methods can differ much. The whole face can rebuild to a lower form.", "r²SCAN+rVV10": 2.15, "HSE06-D3(BJ)": 1.94, "rev-vdW-DF2": 1.69, "RPBE": 0.88}, {"member": "fluorinated α-Al₂O₃(0001), with 10.2 F per nm²", "note": "[Al with 1 C₂H₅] → [vacancy] + AlF₂(C₂H₅). It starts from a rebuilt surface, 0.97 eV below the prepared one in r²SCAN+rVV10, in which the Al atom has moved 5.5 Å and has 3 F and 3 O as neighbours. With 1 C₂H₅, 1 of the surface's own F has gone to a new site, and that state's energy includes this, on which the methods can differ much. By a learned potential, the surface with 1 C₂H₅ on its Al atom and 1 F fewer is metastable by about 0.2 eV. Its own record lists a doubt.", "r²SCAN+rVV10": 4.12, "HSE06-D3(BJ)": 4.1, "rev-vdW-DF2": 3.68, "RPBE": 2.62, "ωB97M-V": 3.99}, {"member": "fluorinated α-Al₂O₃(0001), with 15.3 F per nm²", "note": "[Al with 1 C₂H₅] → [vacancy] + AlF₂(C₂H₅). Its own record lists a doubt.", "r²SCAN+rVV10": 3.46, "HSE06-D3(BJ)": 3.3, "rev-vdW-DF2": 2.66, "ωB97M-V": 3.32}, {"member": "fluorinated β-Ga₂O₃(010), with 11.6 F per nm²", "note": "[Ga with 1 C₂H₅] → [vacancy] + GaF₂(C₂H₅). With 1 C₂H₅, 2 of the surface's own F have gone to new sites, and that state's energy includes this, on which the methods can differ much. In r²SCAN+rVV10 the vacancy can heal by 1.2 eV. The whole face can rebuild to a lower form.", "r²SCAN+rVV10": 4.52, "HSE06-D3(BJ)": 4.17, "rev-vdW-DF2": 3.74, "RPBE": 2.08, "ωB97M-V": 4.44}, {"member": "α-AlF₃(01-12) at its fivefold site", "note": "[Al with 1 C₂H₅] → [vacancy] + AlF₂(C₂H₅). By a learned potential, the surface with 1 C₂H₅ on its Al atom and 1 F fewer is metastable by about 0.6 eV. In r²SCAN+rVV10 the vacancy can heal by 0.7 eV.", "r²SCAN+rVV10": 4.94, "HSE06-D3(BJ)": 4.42, "rev-vdW-DF2": 3.99, "RPBE": 2.05, "ωB97M-V": 4.7}, {"member": "α-AlF₃(01-12) at its sixfold site", "note": "[Al with 1 C₂H₅] → [vacancy] + AlF₂(C₂H₅). In r²SCAN+rVV10 the vacancy can heal by 0.8 eV.", "r²SCAN+rVV10": 5.56, "HSE06-D3(BJ)": 5.07, "rev-vdW-DF2": 4.6, "RPBE": 2.74, "ωB97M-V": 5.34}, {"member": "α-AlF₃(01-12) with one added AlF₃ unit", "note": "[Al with 1 C₂H₅] → [vacancy] + AlF₂(C₂H₅).", "r²SCAN+rVV10": 3.42, "HSE06-D3(BJ)": 3.13, "rev-vdW-DF2": 2.8, "RPBE": 1.72, "ωB97M-V": 3.26}, {"member": "α-AlF₃(11-20)", "note": "[Al with 1 C₂H₅] → [vacancy] + AlF₂(C₂H₅). In r²SCAN+rVV10 the vacancy can heal by 0.9 eV.", "r²SCAN+rVV10": 4.26, "HSE06-D3(BJ)": 3.9, "rev-vdW-DF2": 3.51, "RPBE": 1.93, "ωB97M-V": 4.07}, {"member": "β-PbF₂(111)", "note": "[Pb with 1 C₂H₅] → [vacancy] + PbF(C₂H₅). With 1 C₂H₅, 4 of the surface's own F have gone to new sites, and that state's energy includes this, on which the methods can differ much. With a first anionic ligand this site rebuilds locally, which in three cases gained only 0.1 to 0.2 eV in r²SCAN+rVV10. The other methods probably differ mostly over that, and not over the exchange. The vacancy rebuilds likewise. The whole face can rebuild to a lower form. Its own record lists a doubt.", "r²SCAN+rVV10": 2.24, "HSE06-D3(BJ)": 2.12, "rev-vdW-DF2": 1.86, "RPBE": 0.34, "ωB97M-V": 2.2}, {"member": "β-ZrF₄(-111)", "note": "[Zr with 1 C₂H₅] → [vacancy] + ZrF₃(C₂H₅).", "r²SCAN+rVV10": 2.82, "HSE06-D3(BJ)": 2.47, "rev-vdW-DF2": 2.05, "RPBE": 0.31, "ωB97M-V": 2.8}, {"member": "β-ZrF₄(100)", "note": "[Zr with 1 C₂H₅] → [vacancy] + ZrF₃(C₂H₅).", "r²SCAN+rVV10": 3.77, "HSE06-D3(BJ)": 3.42, "rev-vdW-DF2": 2.8, "RPBE": 0.5, "ωB97M-V": 3.8}, {"member": "β-ZrF₄(100) with one added ZrF₄ unit", "note": "[Zr with 1 C₂H₅] → [vacancy] + ZrF₃(C₂H₅). It starts from a rebuilt surface, 0.06 eV below the prepared one in r²SCAN+rVV10, in which the Zr atom has 6 F as neighbours. HSE06-D3(BJ), rev-vdW-DF2 and above all RPBE put the prepared surface below the rebuilt one, which shifts their values wherever only one side is rebuilt.", "r²SCAN+rVV10": 2.39, "HSE06-D3(BJ)": 2.01, "rev-vdW-DF2": 1.65, "RPBE": -0.11, "ωB97M-V": 2.37}]}, {"quantity": "the energy of the whole removal from this site, in eV", "methods_and_checks": ["A model of a step in thermal atomic layer etching. Materials and reagents are varied systematically, so this pair needn't be a known or workable etch. Each value is the energy of its equation's right side less the left, so a large positive one is a very unfavourable step. What isn't in square brackets is a gas. Each gas is the one written molecule, though some would condense or form dimers, as those of Al and Ga do strongly. Plane-wave PAW DFT, with no zero-point terms. Learned potentials proposed the structures, r²SCAN+rVV10 converged them, and any other method is a single point on those. RPBE has no dispersion term, so can put a state that dispersion binds, as it does a large adsorbed molecule, far too high. This sort missed our check against the temperatures at which chlorosilanes and TiCl₄ begin to etch fluoride powders, which tests only an order. Over 17 cases, the energy of an atom's whole removal from one flat face in r²SCAN+rVV10 put 28 of 38 like pairs (74%) in the measured order, where the mark was 75% and chance gives 50%. Those cases rest on seven slabs, and no other ligand or sort of surface was tested. With two or more ligands on the atom, one search alone can miss a far lower form. "], "members": [{"member": "BaF₂(111)", "note": "[surface] + C₂H₆ → [vacancy] + BaF(C₂H₅) + HF.", "r²SCAN+rVV10": 8.91, "HSE06-D3(BJ)": 8.71, "rev-vdW-DF2": 8.37, "RPBE": 7.2, "ωB97M-V": 9.11}, {"member": "CaF₂(111)", "note": "[surface] + C₂H₆ → [vacancy] + CaF(C₂H₅) + HF.", "r²SCAN+rVV10": 9.46, "HSE06-D3(BJ)": 9.27, "rev-vdW-DF2": 8.8, "RPBE": 7.62, "ωB97M-V": 9.52}, {"member": "CdF₂(111)", "note": "[surface] + C₂H₆ → [vacancy] + CdF(C₂H₅) + HF.", "r²SCAN+rVV10": 5.33, "HSE06-D3(BJ)": 4.66, "rev-vdW-DF2": 4.23, "RPBE": 2.95, "ωB97M-V": 5.26}, {"member": "GaF₃(01-12) at its fivefold site", "note": "[surface] + C₂H₆ → [vacancy] + GaF₂(C₂H₅) + HF. In r²SCAN+rVV10 the vacancy can heal by 1.1 eV.", "r²SCAN+rVV10": 5.35, "HSE06-D3(BJ)": 4.73, "rev-vdW-DF2": 4.23, "RPBE": 2.83, "ωB97M-V": 5.08}, {"member": "GaF₃(01-12) at its sixfold site", "note": "[surface] + C₂H₆ → [vacancy] + GaF₂(C₂H₅) + HF. In r²SCAN+rVV10 the vacancy can heal by 1.0 eV.", "r²SCAN+rVV10": 5.26, "HSE06-D3(BJ)": 4.61, "rev-vdW-DF2": 4.12, "RPBE": 2.61, "ωB97M-V": 4.92}, {"member": "GaF₃(01-12) with one added GaF₃ unit", "note": "[surface] + C₂H₆ → [vacancy] + GaF₂(C₂H₅) + HF.", "r²SCAN+rVV10": 3.59, "HSE06-D3(BJ)": 2.99, "rev-vdW-DF2": 2.65, "RPBE": 1.5, "ωB97M-V": 3.33}, {"member": "HfF₄(-111)", "note": "[surface] + C₂H₆ → [vacancy] + HfF₃(C₂H₅) + HF. This slab ends otherwise than ZrF₄'s of the same face, with two terminal F on the site for one, so their difference isn't the element's.", "r²SCAN+rVV10": 5.31, "HSE06-D3(BJ)": 5.03, "rev-vdW-DF2": 4.62, "RPBE": 3.47, "ωB97M-V": 5.25}, {"member": "HfF₄(100)", "note": "[surface] + C₂H₆ → [vacancy] + HfF₃(C₂H₅) + HF.", "r²SCAN+rVV10": 5.99, "HSE06-D3(BJ)": 5.46, "rev-vdW-DF2": 4.96, "RPBE": 3.12, "ωB97M-V": 5.98}, {"member": "HfF₄(100) with one added HfF₄ unit", "note": "[surface] + C₂H₆ → [vacancy] + HfF₃(C₂H₅) + HF. It starts from a rebuilt surface, 0.09 eV below the prepared one in r²SCAN+rVV10, in which the Hf atom has 6 F as neighbours. HSE06-D3(BJ), rev-vdW-DF2 and above all RPBE put the prepared surface below the rebuilt one, which shifts their values wherever only one side is rebuilt.", "r²SCAN+rVV10": 4.56, "HSE06-D3(BJ)": 3.84, "ωB97M-V": 4.57}, {"member": "InF₃(01-12)", "note": "[surface] + C₂H₆ → [vacancy] + InF₂(C₂H₅) + HF.", "r²SCAN+rVV10": 5.31, "HSE06-D3(BJ)": 4.74, "rev-vdW-DF2": 4.19, "RPBE": 2.93, "ωB97M-V": 5.07}, {"member": "LaF₃(0001)", "note": "[surface] + C₂H₆ → [vacancy] + LaF₂(C₂H₅) + HF.", "r²SCAN+rVV10": 9.09, "HSE06-D3(BJ)": 8.55, "rev-vdW-DF2": 8.07, "RPBE": 5.84, "ωB97M-V": 9.29}, {"member": "LiF(100)", "note": "[surface] + C₂H₆ → [vacancy] + Li(C₂H₅) + HF.", "r²SCAN+rVV10": 7.02, "HSE06-D3(BJ)": 6.98, "rev-vdW-DF2": 6.59, "RPBE": 6.0, "ωB97M-V": 6.84}, {"member": "MgF₂(110)", "note": "[surface] + C₂H₆ → [vacancy] + MgF(C₂H₅) + HF. In r²SCAN+rVV10 the vacancy can heal by 1.0 eV.", "r²SCAN+rVV10": 8.43, "HSE06-D3(BJ)": 8.02, "rev-vdW-DF2": 7.53, "RPBE": 6.46, "ωB97M-V": 8.08}, {"member": "NiF₂(110)", "note": "[surface] + C₂H₆ → [vacancy] + NiF(C₂H₅) + HF. In r²SCAN+rVV10 another spin of NiF(C₂H₅) lies within 0.3 eV, which the other methods didn't calculate and may prefer. The Ni ion's spin changes, on which methods differ much. In r²SCAN+rVV10 the vacancy can heal by 0.9 eV. HSE06-D3(BJ) is less sure here.", "r²SCAN+rVV10": 6.66, "HSE06-D3(BJ)": 6.52, "rev-vdW-DF2": 4.56, "RPBE": 3.52, "ωB97M-V": 6.98}, {"member": "ScF₃(100) at its fivefold site", "note": "[surface] + C₂H₆ → [vacancy] + ScF₂(C₂H₅) + HF. In r²SCAN+rVV10 the vacancy can heal by 0.5 eV. Its own record lists a doubt.", "r²SCAN+rVV10": 7.61, "HSE06-D3(BJ)": 8.02, "rev-vdW-DF2": 7.31, "RPBE": 7.15, "ωB97M-V": 7.65}, {"member": "SnF₄(001)", "note": "[surface] + C₂H₆ → [vacancy] + SnF₃(C₂H₅) + HF.", "r²SCAN+rVV10": 4.87, "HSE06-D3(BJ)": 4.2, "rev-vdW-DF2": 3.47, "ωB97M-V": 4.51}, {"member": "SrF₂(111)", "note": "[surface] + C₂H₆ → [vacancy] + SrF(C₂H₅) + HF.", "r²SCAN+rVV10": 9.69, "HSE06-D3(BJ)": 9.46, "rev-vdW-DF2": 9.05, "RPBE": 7.91, "ωB97M-V": 9.75}, {"member": "YF₃(010)", "note": "[surface] + C₂H₆ → [vacancy] + YF₂(C₂H₅) + HF.", "r²SCAN+rVV10": 9.25, "HSE06-D3(BJ)": 8.58, "rev-vdW-DF2": 8.24, "RPBE": 6.2, "ωB97M-V": 9.36}, {"member": "ZnF₂(110)", "note": "[surface] + C₂H₆ → [vacancy] + ZnF(C₂H₅) + HF. In r²SCAN+rVV10 the vacancy can heal by 0.7 eV.", "r²SCAN+rVV10": 4.74, "HSE06-D3(BJ)": 4.24, "rev-vdW-DF2": 3.73, "RPBE": 2.5, "ωB97M-V": 4.55}, {"member": "amorphous AlF₃", "note": "[surface] + C₂H₆ → [vacancy] + AlF₂(C₂H₅) + HF. Its own record lists a doubt.", "r²SCAN+rVV10": 6.26, "HSE06-D3(BJ)": 5.66, "rev-vdW-DF2": 5.44, "RPBE": 4.17, "ωB97M-V": 5.99}, {"member": "amorphous AlOF", "note": "[surface] + C₂H₆ → [vacancy] + AlF₂(C₂H₅) + HF. It starts from a rebuilt surface, 0.21 eV below the prepared one in r²SCAN+rVV10, in which the Al atom has 4 F and 2 O as neighbours. An O and an F have also traded sites about 5 Å from that atom, which gives 0.05 eV of that gain. Around the vacancy, 1 of the surface's own O has changed site. That state's energy includes this, on which the methods can differ much. In r²SCAN+rVV10 the vacancy can heal by 0.8 eV. Its own record lists a doubt.", "r²SCAN+rVV10": 7.44, "HSE06-D3(BJ)": 6.97, "rev-vdW-DF2": 6.35, "RPBE": 4.54, "ωB97M-V": 7.2}, {"member": "amorphous Al₂O₃ with 7.2 F per nm²", "note": "[surface] + C₂H₆ → [vacancy] + AlF₂(C₂H₅) + HF. The whole face can rebuild to a lower form. Its own record lists a doubt.", "r²SCAN+rVV10": 5.19, "HSE06-D3(BJ)": 4.94, "rev-vdW-DF2": 4.52, "RPBE": 3.5, "ωB97M-V": 4.95}, {"member": "amorphous GaF₃", "note": "[surface] + C₂H₆ → [vacancy] + GaF₂(C₂H₅) + HF. In r²SCAN+rVV10 the vacancy can heal by 0.1 eV. Its own record lists a doubt.", "r²SCAN+rVV10": 3.69, "HSE06-D3(BJ)": 3.28, "rev-vdW-DF2": 2.95, "RPBE": 2.24, "ωB97M-V": 3.52}, {"member": "amorphous HfF₄", "note": "[surface] + C₂H₆ → [vacancy] + HfF₃(C₂H₅) + HF. Its own record lists a doubt.", "r²SCAN+rVV10": 5.34, "HSE06-D3(BJ)": 4.96, "rev-vdW-DF2": 4.5, "RPBE": 3.02, "ωB97M-V": 5.35}, {"member": "amorphous HfOF₂", "note": "[surface] + C₂H₆ → [vacancy] + HfF₃(C₂H₅) + HF. It starts from a rebuilt surface, 0.24 eV below the prepared one in r²SCAN+rVV10, in which the Hf atom has moved 2.1 Å and has 6 F and 1 O as neighbours. Its own record lists a doubt.", "r²SCAN+rVV10": 5.54, "HSE06-D3(BJ)": 4.88, "rev-vdW-DF2": 4.52, "ωB97M-V": 5.59}, {"member": "amorphous HfO₂ with 6.7 F per nm²", "note": "[surface] + C₂H₆ → [vacancy] + HfF₃(C₂H₅) + HF. It starts from a rebuilt surface, 0.21 eV below the prepared one in r²SCAN+rVV10, in which the Hf atom has 5 F and 1 O as neighbours. An O and an F beside that atom have traded sites. Around the vacancy, 1 of the surface's own O has changed site. That state's energy includes this, on which the methods can differ much. The whole face can rebuild to a lower form. Its own record lists a doubt.", "r²SCAN+rVV10": 6.88, "HSE06-D3(BJ)": 6.5, "rev-vdW-DF2": 5.9, "RPBE": 4.28, "ωB97M-V": 6.96}, {"member": "amorphous ZrF₄", "note": "[surface] + C₂H₆ → [vacancy] + ZrF₃(C₂H₅) + HF. Its own record lists a doubt.", "r²SCAN+rVV10": 5.41, "HSE06-D3(BJ)": 5.06, "rev-vdW-DF2": 4.77, "ωB97M-V": 5.38}, {"member": "fluorinated bixbyite In₂O₃(111), with 3.4 F per nm²", "note": "[surface] + C₂H₆ → [vacancy] + InF₂(C₂H₅) + HF.", "r²SCAN+rVV10": 7.1, "HSE06-D3(BJ)": 6.5, "rev-vdW-DF2": 5.89, "RPBE": 4.32, "ωB97M-V": 7.08}, {"member": "fluorinated monoclinic HfO₂(-111), with 18.3 F per nm²", "note": "[surface] + C₂H₆ → [vacancy] + HfF₃(C₂H₅) + HF. It starts from a rebuilt surface, 1.19 eV below the prepared one in r²SCAN+rVV10, in which the Hf atom has already come out onto the surface, 6.3 Å from its site, and has 6 F as neighbours. An O and an F have also traded sites 8 Å from that atom, which gives 0.2 eV of that gain. The whole face can rebuild to a lower form. Its own record lists a doubt.", "r²SCAN+rVV10": 5.13, "HSE06-D3(BJ)": 4.82, "rev-vdW-DF2": 4.46, "RPBE": 3.34, "ωB97M-V": 5.16}, {"member": "fluorinated monoclinic ZrO₂(-111), with 18.0 F per nm²", "note": "[surface] + C₂H₆ → [vacancy] + ZrF₃(C₂H₅) + HF. It starts from a rebuilt surface, 0.85 eV below the prepared one in r²SCAN+rVV10, in which the Zr atom has already come out onto the surface, 6.4 Å from its site, and has 6 F as neighbours. An O and an F have also traded sites 8 Å from that atom, which gives 0.2 eV of that gain. The whole face can rebuild to a lower form. Its own record lists a doubt.", "r²SCAN+rVV10": 5.09, "HSE06-D3(BJ)": 4.79, "rev-vdW-DF2": 4.48, "RPBE": 3.31, "ωB97M-V": 5.12}, {"member": "fluorinated rutile SnO₂(110), with 9.3 F per nm²", "note": "[surface] + C₂H₆ → [vacancy] + SnF₃(C₂H₅) + HF. Its own record lists a doubt.", "r²SCAN+rVV10": 6.26, "HSE06-D3(BJ)": 5.89, "rev-vdW-DF2": 4.88, "RPBE": 2.95, "ωB97M-V": 6.2}, {"member": "fluorinated wurtzite ZnO(10-10), with 11.9 F per nm²", "note": "[surface] + C₂H₆ → [vacancy] + ZnF(C₂H₅) + HF. Around the vacancy, 1 of the surface's own O has changed site. That state's energy includes this, on which the methods can differ much. The whole face can rebuild to a lower form.", "r²SCAN+rVV10": 3.48, "HSE06-D3(BJ)": 3.25, "rev-vdW-DF2": 2.85, "RPBE": 2.08, "ωB97M-V": 3.38}, {"member": "fluorinated α-Al₂O₃(0001), with 10.2 F per nm²", "note": "[surface] + C₂H₆ → [vacancy] + AlF₂(C₂H₅) + HF. It starts from a rebuilt surface, 0.97 eV below the prepared one in r²SCAN+rVV10, in which the Al atom has moved 5.5 Å and has 3 F and 3 O as neighbours. Its own record lists a doubt.", "r²SCAN+rVV10": 6.32, "HSE06-D3(BJ)": 6.02, "rev-vdW-DF2": 5.65, "RPBE": 4.61, "ωB97M-V": 6.1}, {"member": "fluorinated α-Al₂O₃(0001), with 15.3 F per nm²", "note": "[surface] + C₂H₆ → [vacancy] + AlF₂(C₂H₅) + HF. Its own record lists a doubt.", "r²SCAN+rVV10": 6.73, "HSE06-D3(BJ)": 6.33, "rev-vdW-DF2": 5.76, "RPBE": 4.19, "ωB97M-V": 6.46}, {"member": "fluorinated β-Ga₂O₃(010), with 11.6 F per nm²", "note": "[surface] + C₂H₆ → [vacancy] + GaF₂(C₂H₅) + HF. In r²SCAN+rVV10 the vacancy can heal by 1.2 eV. The whole face can rebuild to a lower form.", "r²SCAN+rVV10": 5.56, "HSE06-D3(BJ)": 4.85, "rev-vdW-DF2": 4.48, "RPBE": 2.76, "ωB97M-V": 5.44}, {"member": "α-AlF₃(01-12) at its fivefold site", "note": "[surface] + C₂H₆ → [vacancy] + AlF₂(C₂H₅) + HF. In r²SCAN+rVV10 the vacancy can heal by 0.7 eV.", "r²SCAN+rVV10": 7.56, "HSE06-D3(BJ)": 6.96, "rev-vdW-DF2": 6.52, "RPBE": 4.98, "ωB97M-V": 7.26}, {"member": "α-AlF₃(01-12) at its sixfold site", "note": "[surface] + C₂H₆ → [vacancy] + AlF₂(C₂H₅) + HF. In r²SCAN+rVV10 the vacancy can heal by 0.8 eV.", "r²SCAN+rVV10": 7.63, "HSE06-D3(BJ)": 7.03, "rev-vdW-DF2": 6.57, "RPBE": 5.06, "ωB97M-V": 7.32}, {"member": "α-AlF₃(01-12) with one added AlF₃ unit", "note": "[surface] + C₂H₆ → [vacancy] + AlF₂(C₂H₅) + HF.", "r²SCAN+rVV10": 5.38, "HSE06-D3(BJ)": 4.92, "rev-vdW-DF2": 4.61, "RPBE": 3.56, "ωB97M-V": 5.11}, {"member": "α-AlF₃(11-20)", "note": "[surface] + C₂H₆ → [vacancy] + AlF₂(C₂H₅) + HF. In r²SCAN+rVV10 the vacancy can heal by 0.9 eV.", "r²SCAN+rVV10": 6.15, "HSE06-D3(BJ)": 5.64, "rev-vdW-DF2": 5.28, "RPBE": 3.98, "ωB97M-V": 5.85}, {"member": "β-PbF₂(111)", "note": "[surface] + C₂H₆ → [vacancy] + PbF(C₂H₅) + HF. With a first anionic ligand this site rebuilds locally, which in three cases gained only 0.1 to 0.2 eV in r²SCAN+rVV10. The other methods probably differ mostly over that, and not over the exchange. The vacancy rebuilds likewise. The whole face can rebuild to a lower form. Its own record lists a doubt.", "r²SCAN+rVV10": 4.49, "HSE06-D3(BJ)": 4.7, "rev-vdW-DF2": 4.93, "RPBE": 4.6, "ωB97M-V": 4.45}, {"member": "β-ZrF₄(-111)", "note": "[surface] + C₂H₆ → [vacancy] + ZrF₃(C₂H₅) + HF.", "r²SCAN+rVV10": 5.18, "HSE06-D3(BJ)": 4.74, "rev-vdW-DF2": 4.4, "RPBE": 2.95, "ωB97M-V": 5.15}, {"member": "β-ZrF₄(100)", "note": "[surface] + C₂H₆ → [vacancy] + ZrF₃(C₂H₅) + HF.", "r²SCAN+rVV10": 5.89, "HSE06-D3(BJ)": 5.42, "rev-vdW-DF2": 4.95, "RPBE": 3.07, "ωB97M-V": 5.9}, {"member": "β-ZrF₄(100) with one added ZrF₄ unit", "note": "[surface] + C₂H₆ → [vacancy] + ZrF₃(C₂H₅) + HF. It starts from a rebuilt surface, 0.06 eV below the prepared one in r²SCAN+rVV10, in which the Zr atom has 6 F as neighbours. HSE06-D3(BJ), rev-vdW-DF2 and above all RPBE put the prepared surface below the rebuilt one, which shifts their values wherever only one side is rebuilt.", "r²SCAN+rVV10": 4.54, "HSE06-D3(BJ)": 3.86, "rev-vdW-DF2": 3.59, "ωB97M-V": 4.53}]}, {"quantity": "the energy of the whole removal from the bulk crystal, in eV", "methods_and_checks": ["A model of a step in thermal atomic layer etching. Materials and reagents are varied systematically, so this pair needn't be a known or workable etch. Each value is the energy of its equation's right side less the left, so a large positive one is a very unfavourable step. What isn't in square brackets is a gas. Each gas is the one written molecule, though some would condense or form dimers, as those of Al and Ga do strongly. Plane-wave PAW DFT, with no zero-point terms. Learned potentials proposed the structures, r²SCAN+rVV10 converged them, and any other method is a single point on those. RPBE has no dispersion term, so can put a state that dispersion binds, as it does a large adsorbed molecule, far too high. This sort missed our check against the temperatures at which chlorosilanes and TiCl₄ begin to etch fluoride powders, which tests only an order. Over 17 cases, the energy of an atom's whole removal from one flat face in r²SCAN+rVV10 put 28 of 38 like pairs (74%) in the measured order, where the mark was 75% and chance gives 50%. Those cases rest on seven slabs, and no other ligand or sort of surface was tested. With two or more ligands on the atom, one search alone can miss a far lower form. "], "members": [{"member": "BaF₂(111)", "note": "[Ba's share of the crystal] + C₂H₆ → BaF(C₂H₅) + HF. It doesn't depend on the face.", "r²SCAN+rVV10": 6.97, "HSE06-D3(BJ)": 6.86, "rev-vdW-DF2": 6.56, "RPBE": 5.69, "ωB97M-V": 7.07}, {"member": "CaF₂(111)", "note": "[Ca's share of the crystal] + C₂H₆ → CaF(C₂H₅) + HF. It doesn't depend on the face.", "r²SCAN+rVV10": 7.53, "HSE06-D3(BJ)": 7.39, "rev-vdW-DF2": 7.0, "RPBE": 6.07, "ωB97M-V": 7.46}, {"member": "CdF₂(111)", "note": "[Cd's share of the crystal] + C₂H₆ → CdF(C₂H₅) + HF. It doesn't depend on the face.", "r²SCAN+rVV10": 3.85, "HSE06-D3(BJ)": 3.39, "rev-vdW-DF2": 2.98, "RPBE": 2.04, "ωB97M-V": 3.74}, {"member": "GaF₃(01-12) at its fivefold site", "note": "[Ga's share of the crystal] + C₂H₆ → GaF₂(C₂H₅) + HF. It doesn't depend on the face.", "r²SCAN+rVV10": 3.52, "HSE06-D3(BJ)": 3.03, "rev-vdW-DF2": 2.71, "RPBE": 1.69, "ωB97M-V": 3.29}, {"member": "GaF₃(01-12) at its sixfold site", "note": "[Ga's share of the crystal] + C₂H₆ → GaF₂(C₂H₅) + HF. It doesn't depend on the face.", "r²SCAN+rVV10": 3.52, "HSE06-D3(BJ)": 3.03, "rev-vdW-DF2": 2.71, "RPBE": 1.69, "ωB97M-V": 3.29}, {"member": "GaF₃(01-12) with one added GaF₃ unit", "note": "[Ga's share of the crystal] + C₂H₆ → GaF₂(C₂H₅) + HF. It doesn't depend on the face.", "r²SCAN+rVV10": 3.52, "HSE06-D3(BJ)": 3.03, "rev-vdW-DF2": 2.71, "RPBE": 1.69, "ωB97M-V": 3.29}, {"member": "HfF₄(-111)", "note": "[Hf's share of the crystal] + C₂H₆ → HfF₃(C₂H₅) + HF. It doesn't depend on the face.", "r²SCAN+rVV10": 5.07, "HSE06-D3(BJ)": 4.61, "rev-vdW-DF2": 4.25, "RPBE": 2.8, "ωB97M-V": 5.07}, {"member": "HfF₄(100)", "note": "[Hf's share of the crystal] + C₂H₆ → HfF₃(C₂H₅) + HF. It doesn't depend on the face.", "r²SCAN+rVV10": 5.07, "HSE06-D3(BJ)": 4.61, "rev-vdW-DF2": 4.25, "RPBE": 2.8, "ωB97M-V": 5.07}, {"member": "HfF₄(100) with one added HfF₄ unit", "note": "[Hf's share of the crystal] + C₂H₆ → HfF₃(C₂H₅) + HF. It doesn't depend on the face.", "r²SCAN+rVV10": 5.07, "HSE06-D3(BJ)": 4.61, "rev-vdW-DF2": 4.25, "RPBE": 2.8, "ωB97M-V": 5.07}, {"member": "InF₃(01-12)", "note": "[In's share of the crystal] + C₂H₆ → InF₂(C₂H₅) + HF. It doesn't depend on the face.", "r²SCAN+rVV10": 4.12, "HSE06-D3(BJ)": 3.66, "rev-vdW-DF2": 3.28, "RPBE": 2.39, "ωB97M-V": 3.91}, {"member": "LaF₃(0001)", "note": "[La's share of the crystal] + C₂H₆ → LaF₂(C₂H₅) + HF. It doesn't depend on the face.", "r²SCAN+rVV10": 7.35, "HSE06-D3(BJ)": 7.09, "rev-vdW-DF2": 6.67, "RPBE": 5.17, "ωB97M-V": 7.52}, {"member": "LiF(100)", "note": "[Li's share of the crystal] + C₂H₆ → Li(C₂H₅) + HF. It doesn't depend on the face.", "r²SCAN+rVV10": 5.86, "HSE06-D3(BJ)": 5.88, "rev-vdW-DF2": 5.53, "RPBE": 5.08, "ωB97M-V": 5.71}, {"member": "MgF₂(110)", "note": "[Mg's share of the crystal] + C₂H₆ → MgF(C₂H₅) + HF. It doesn't depend on the face.", "r²SCAN+rVV10": 6.6, "HSE06-D3(BJ)": 6.31, "rev-vdW-DF2": 5.92, "RPBE": 5.12, "ωB97M-V": 6.31}, {"member": "NiF₂(110)", "note": "[Ni's share of the crystal] + C₂H₆ → NiF(C₂H₅) + HF. In r²SCAN+rVV10 another spin of NiF(C₂H₅) lies within 0.3 eV, which the other methods didn't calculate and may prefer. The Ni ion's spin changes, on which methods differ much. It doesn't depend on the face.", "r²SCAN+rVV10": 4.69, "HSE06-D3(BJ)": 4.7, "rev-vdW-DF2": 3.04, "RPBE": 2.42, "ωB97M-V": 4.98}, {"member": "ScF₃(100) at its fivefold site", "note": "[Sc's share of the crystal] + C₂H₆ → ScF₂(C₂H₅) + HF. It doesn't depend on the face. Its own record lists a doubt.", "r²SCAN+rVV10": 6.33, "HSE06-D3(BJ)": 6.19, "rev-vdW-DF2": 5.79, "RPBE": 5.06, "ωB97M-V": 6.35}, {"member": "SnF₄(001)", "note": "[Sn's share of the crystal] + C₂H₆ → SnF₃(C₂H₅) + HF. It doesn't depend on the face.", "r²SCAN+rVV10": 2.43, "HSE06-D3(BJ)": 1.9, "RPBE": 0.57, "ωB97M-V": 2.18}, {"member": "SrF₂(111)", "note": "[Sr's share of the crystal] + C₂H₆ → SrF(C₂H₅) + HF. It doesn't depend on the face.", "r²SCAN+rVV10": 7.54, "HSE06-D3(BJ)": 7.4, "rev-vdW-DF2": 7.03, "RPBE": 6.15, "ωB97M-V": 7.51}, {"member": "YF₃(010)", "note": "[Y's share of the crystal] + C₂H₆ → YF₂(C₂H₅) + HF. It doesn't depend on the face.", "r²SCAN+rVV10": 7.5, "HSE06-D3(BJ)": 7.1, "rev-vdW-DF2": 6.76, "RPBE": 5.31, "ωB97M-V": 7.52}, {"member": "ZnF₂(110)", "note": "[Zn's share of the crystal] + C₂H₆ → ZnF(C₂H₅) + HF. It doesn't depend on the face.", "r²SCAN+rVV10": 3.57, "HSE06-D3(BJ)": 3.23, "rev-vdW-DF2": 2.8, "RPBE": 1.95, "ωB97M-V": 3.43}, {"member": "α-AlF₃(01-12) at its fivefold site", "note": "[Al's share of the crystal] + C₂H₆ → AlF₂(C₂H₅) + HF. It doesn't depend on the face.", "r²SCAN+rVV10": 5.3, "HSE06-D3(BJ)": 4.87, "rev-vdW-DF2": 4.59, "RPBE": 3.56, "ωB97M-V": 5.05}, {"member": "α-AlF₃(01-12) at its sixfold site", "note": "[Al's share of the crystal] + C₂H₆ → AlF₂(C₂H₅) + HF. It doesn't depend on the face.", "r²SCAN+rVV10": 5.3, "HSE06-D3(BJ)": 4.87, "rev-vdW-DF2": 4.59, "RPBE": 3.56, "ωB97M-V": 5.05}, {"member": "α-AlF₃(01-12) with one added AlF₃ unit", "note": "[Al's share of the crystal] + C₂H₆ → AlF₂(C₂H₅) + HF. It doesn't depend on the face.", "r²SCAN+rVV10": 5.3, "HSE06-D3(BJ)": 4.87, "rev-vdW-DF2": 4.59, "RPBE": 3.56, "ωB97M-V": 5.05}, {"member": "α-AlF₃(11-20)", "note": "[Al's share of the crystal] + C₂H₆ → AlF₂(C₂H₅) + HF. It doesn't depend on the face.", "r²SCAN+rVV10": 5.3, "HSE06-D3(BJ)": 4.87, "rev-vdW-DF2": 4.59, "RPBE": 3.56, "ωB97M-V": 5.05}, {"member": "β-PbF₂(111)", "note": "[Pb's share of the crystal] + C₂H₆ → PbF(C₂H₅) + HF. It doesn't depend on the face. Its own record lists a doubt.", "r²SCAN+rVV10": 4.22, "HSE06-D3(BJ)": 3.96, "rev-vdW-DF2": 3.9, "RPBE": 3.07, "ωB97M-V": 4.08}, {"member": "β-ZrF₄(-111)", "note": "[Zr's share of the crystal] + C₂H₆ → ZrF₃(C₂H₅) + HF. It doesn't depend on the face.", "r²SCAN+rVV10": 5.03, "HSE06-D3(BJ)": 4.61, "rev-vdW-DF2": 4.27, "RPBE": 2.8, "ωB97M-V": 5.03}, {"member": "β-ZrF₄(100)", "note": "[Zr's share of the crystal] + C₂H₆ → ZrF₃(C₂H₅) + HF. It doesn't depend on the face.", "r²SCAN+rVV10": 5.03, "HSE06-D3(BJ)": 4.61, "rev-vdW-DF2": 4.27, "RPBE": 2.8, "ωB97M-V": 5.03}, {"member": "β-ZrF₄(100) with one added ZrF₄ unit", "note": "[Zr's share of the crystal] + C₂H₆ → ZrF₃(C₂H₅) + HF. It doesn't depend on the face.", "r²SCAN+rVV10": 5.03, "HSE06-D3(BJ)": 4.61, "rev-vdW-DF2": 4.27, "RPBE": 2.8, "ωB97M-V": 5.03}]}, {"quantity": "the energy of the whole removal from this site by that reagent, in eV", "methods_and_checks": ["A model of a step in thermal atomic layer etching. Materials and reagents are varied systematically, so this pair needn't be a known or workable etch. Each value is the energy of its equation's right side less the left, so a large positive one is a very unfavourable step. What isn't in square brackets is a gas. Each gas is the one written molecule, though some would condense or form dimers, as those of Al and Ga do strongly. Plane-wave PAW DFT, with no zero-point terms. Learned potentials proposed the structures, r²SCAN+rVV10 converged them, and any other method is a single point on those. RPBE has no dispersion term, so can put a state that dispersion binds, as it does a large adsorbed molecule, far too high. This sort missed our check against the temperatures at which chlorosilanes and TiCl₄ begin to etch fluoride powders, which tests only an order. Over 17 cases, the energy of an atom's whole removal from one flat face in r²SCAN+rVV10 put 28 of 38 like pairs (74%) in the measured order, where the mark was 75% and chance gives 50%. Those cases rest on seven slabs, and no other ligand or sort of surface was tested. With two or more ligands on the atom, one search alone can miss a far lower form. "], "members": [{"member": "CaF₂(111)", "note": "[surface] + Zn(C₂H₅)₂ → [vacancy] + CaF(C₂H₅) + ZnF(C₂H₅).", "r²SCAN+rVV10": 8.14, "HSE06-D3(BJ)": 8.06, "rev-vdW-DF2": 7.53, "RPBE": 6.34, "ωB97M-V": 8.26}, {"member": "CdF₂(111)", "note": "[surface] + Zn(C₂H₅)₂ → [vacancy] + CdF(C₂H₅) + ZnF(C₂H₅).", "r²SCAN+rVV10": 4.01, "HSE06-D3(BJ)": 3.44, "rev-vdW-DF2": 2.96, "RPBE": 1.67, "ωB97M-V": 4.0}, {"member": "GaF₃(01-12) at its fivefold site", "note": "[surface] + Zn(C₂H₅)₂ → [vacancy] + GaF₂(C₂H₅) + ZnF(C₂H₅). In r²SCAN+rVV10 the vacancy can heal by 1.1 eV.", "r²SCAN+rVV10": 4.03, "HSE06-D3(BJ)": 3.52, "rev-vdW-DF2": 2.96, "ωB97M-V": 3.82}, {"member": "GaF₃(01-12) at its sixfold site", "note": "[surface] + Zn(C₂H₅)₂ → [vacancy] + GaF₂(C₂H₅) + ZnF(C₂H₅). In r²SCAN+rVV10 the vacancy can heal by 1.0 eV.", "r²SCAN+rVV10": 3.94, "HSE06-D3(BJ)": 3.39, "rev-vdW-DF2": 2.85, "RPBE": 1.33, "ωB97M-V": 3.66}, {"member": "GaF₃(01-12) with one added GaF₃ unit", "note": "[surface] + Zn(C₂H₅)₂ → [vacancy] + GaF₂(C₂H₅) + ZnF(C₂H₅).", "HSE06-D3(BJ)": 1.77, "rev-vdW-DF2": 1.38, "RPBE": 0.22, "ωB97M-V": 2.07}, {"member": "HfF₄(-111)", "note": "[surface] + Zn(C₂H₅)₂ → [vacancy] + HfF₃(C₂H₅) + ZnF(C₂H₅). This slab ends otherwise than ZrF₄'s of the same face, with two terminal F on the site for one, so their difference isn't the element's.", "r²SCAN+rVV10": 3.99, "HSE06-D3(BJ)": 3.81, "rev-vdW-DF2": 3.35, "RPBE": 2.19, "ωB97M-V": 3.99}, {"member": "HfF₄(100)", "note": "[surface] + Zn(C₂H₅)₂ → [vacancy] + HfF₃(C₂H₅) + ZnF(C₂H₅).", "r²SCAN+rVV10": 4.68, "HSE06-D3(BJ)": 4.24, "rev-vdW-DF2": 3.7, "RPBE": 1.84, "ωB97M-V": 4.72}, {"member": "HfF₄(100) with one added HfF₄ unit", "note": "[surface] + Zn(C₂H₅)₂ → [vacancy] + HfF₃(C₂H₅) + ZnF(C₂H₅). It starts from a rebuilt surface, 0.09 eV below the prepared one in r²SCAN+rVV10, in which the Hf atom has 6 F as neighbours. HSE06-D3(BJ), rev-vdW-DF2 and above all RPBE put the prepared surface below the rebuilt one, which shifts their values wherever only one side is rebuilt.", "r²SCAN+rVV10": 3.24, "HSE06-D3(BJ)": 2.62, "ωB97M-V": 3.3}, {"member": "InF₃(01-12)", "note": "[surface] + Zn(C₂H₅)₂ → [vacancy] + InF₂(C₂H₅) + ZnF(C₂H₅).", "r²SCAN+rVV10": 3.99, "HSE06-D3(BJ)": 3.52, "rev-vdW-DF2": 2.93, "RPBE": 1.65, "ωB97M-V": 3.81}, {"member": "LaF₃(0001)", "note": "[surface] + Zn(C₂H₅)₂ → [vacancy] + LaF₂(C₂H₅) + ZnF(C₂H₅).", "r²SCAN+rVV10": 7.77, "HSE06-D3(BJ)": 7.34, "rev-vdW-DF2": 6.8, "RPBE": 4.55, "ωB97M-V": 8.02}, {"member": "LiF(100)", "note": "[surface] + Zn(C₂H₅)₂ → [vacancy] + Li(C₂H₅) + ZnF(C₂H₅).", "r²SCAN+rVV10": 5.7, "HSE06-D3(BJ)": 5.76, "rev-vdW-DF2": 5.32, "RPBE": 4.72, "ωB97M-V": 5.58}, {"member": "MgF₂(110)", "note": "[surface] + Zn(C₂H₅)₂ → [vacancy] + MgF(C₂H₅) + ZnF(C₂H₅). In r²SCAN+rVV10 the vacancy can heal by 1.0 eV.", "r²SCAN+rVV10": 7.11, "HSE06-D3(BJ)": 6.81, "rev-vdW-DF2": 6.26, "RPBE": 5.17, "ωB97M-V": 6.82}, {"member": "NiF₂(110)", "note": "[surface] + Zn(C₂H₅)₂ → [vacancy] + NiF(C₂H₅) + ZnF(C₂H₅). In r²SCAN+rVV10 another spin of NiF(C₂H₅) lies within 0.3 eV, which the other methods didn't calculate and may prefer. The Ni ion's spin changes, on which methods differ much. In r²SCAN+rVV10 the vacancy can heal by 0.9 eV. HSE06-D3(BJ) is less sure here.", "r²SCAN+rVV10": 5.34, "HSE06-D3(BJ)": 5.3, "rev-vdW-DF2": 3.3, "RPBE": 2.23, "ωB97M-V": 5.71}, {"member": "ScF₃(100) at its fivefold site", "note": "[surface] + Zn(C₂H₅)₂ → [vacancy] + ScF₂(C₂H₅) + ZnF(C₂H₅). In r²SCAN+rVV10 the vacancy can heal by 0.5 eV. Its own record lists a doubt.", "r²SCAN+rVV10": 6.29, "HSE06-D3(BJ)": 6.81, "rev-vdW-DF2": 6.04, "RPBE": 5.87, "ωB97M-V": 6.39}, {"member": "SnF₄(001)", "note": "[surface] + Zn(C₂H₅)₂ → [vacancy] + SnF₃(C₂H₅) + ZnF(C₂H₅).", "r²SCAN+rVV10": 3.55, "HSE06-D3(BJ)": 2.98, "rev-vdW-DF2": 2.2, "RPBE": 0.46, "ωB97M-V": 3.25}, {"member": "SrF₂(111)", "note": "[surface] + Zn(C₂H₅)₂ → [vacancy] + SrF(C₂H₅) + ZnF(C₂H₅).", "r²SCAN+rVV10": 8.38, "HSE06-D3(BJ)": 8.25, "rev-vdW-DF2": 7.79, "RPBE": 6.63, "ωB97M-V": 8.49}, {"member": "ZnF₂(110)", "note": "[surface] + Zn(C₂H₅)₂ → [vacancy] + 2 ZnF(C₂H₅). In r²SCAN+rVV10 the vacancy can heal by 0.7 eV.", "r²SCAN+rVV10": 3.42, "HSE06-D3(BJ)": 3.03, "rev-vdW-DF2": 2.46, "RPBE": 1.22, "ωB97M-V": 3.29}, {"member": "amorphous AlF₃", "note": "[surface] + Zn(C₂H₅)₂ → [vacancy] + AlF₂(C₂H₅) + ZnF(C₂H₅). Its own record lists a doubt.", "r²SCAN+rVV10": 4.94, "HSE06-D3(BJ)": 4.44, "rev-vdW-DF2": 4.18, "RPBE": 2.89, "ωB97M-V": 4.73}, {"member": "amorphous AlOF", "note": "[surface] + Zn(C₂H₅)₂ → [vacancy] + AlF₂(C₂H₅) + ZnF(C₂H₅). It starts from a rebuilt surface, 0.21 eV below the prepared one in r²SCAN+rVV10, in which the Al atom has 4 F and 2 O as neighbours. An O and an F have also traded sites about 5 Å from that atom, which gives 0.05 eV of that gain. Around the vacancy, 1 of the surface's own O has changed site. That state's energy includes this, on which the methods can differ much. In r²SCAN+rVV10 the vacancy can heal by 0.8 eV. Its own record lists a doubt.", "r²SCAN+rVV10": 6.12, "HSE06-D3(BJ)": 5.75, "rev-vdW-DF2": 5.08, "RPBE": 3.26, "ωB97M-V": 5.94}, {"member": "amorphous Al₂O₃ with 7.2 F per nm²", "note": "[surface] + Zn(C₂H₅)₂ → [vacancy] + AlF₂(C₂H₅) + ZnF(C₂H₅). The whole face can rebuild to a lower form. Its own record lists a doubt.", "r²SCAN+rVV10": 3.87, "HSE06-D3(BJ)": 3.73, "rev-vdW-DF2": 3.25, "RPBE": 2.22, "ωB97M-V": 3.69}, {"member": "amorphous GaF₃", "note": "[surface] + Zn(C₂H₅)₂ → [vacancy] + GaF₂(C₂H₅) + ZnF(C₂H₅). In r²SCAN+rVV10 the vacancy can heal by 0.1 eV. Its own record lists a doubt.", "r²SCAN+rVV10": 2.38, "HSE06-D3(BJ)": 2.06, "rev-vdW-DF2": 1.68, "RPBE": 0.96, "ωB97M-V": 2.25}, {"member": "amorphous HfF₄", "note": "[surface] + Zn(C₂H₅)₂ → [vacancy] + HfF₃(C₂H₅) + ZnF(C₂H₅). Its own record lists a doubt.", "r²SCAN+rVV10": 4.02, "HSE06-D3(BJ)": 3.74, "rev-vdW-DF2": 3.23, "RPBE": 1.74, "ωB97M-V": 4.09}, {"member": "amorphous HfOF₂", "note": "[surface] + Zn(C₂H₅)₂ → [vacancy] + HfF₃(C₂H₅) + ZnF(C₂H₅). It starts from a rebuilt surface, 0.24 eV below the prepared one in r²SCAN+rVV10, in which the Hf atom has moved 2.1 Å and has 6 F and 1 O as neighbours. Its own record lists a doubt.", "r²SCAN+rVV10": 4.22, "HSE06-D3(BJ)": 3.66, "rev-vdW-DF2": 3.25, "ωB97M-V": 4.32}, {"member": "amorphous HfO₂ with 6.7 F per nm²", "note": "[surface] + Zn(C₂H₅)₂ → [vacancy] + HfF₃(C₂H₅) + ZnF(C₂H₅). It starts from a rebuilt surface, 0.21 eV below the prepared one in r²SCAN+rVV10, in which the Hf atom has 5 F and 1 O as neighbours. An O and an F beside that atom have traded sites. Around the vacancy, 1 of the surface's own O has changed site. That state's energy includes this, on which the methods can differ much. The whole face can rebuild to a lower form. Its own record lists a doubt.", "r²SCAN+rVV10": 5.56, "HSE06-D3(BJ)": 5.28, "rev-vdW-DF2": 4.64, "RPBE": 3.0, "ωB97M-V": 5.7}, {"member": "amorphous ZrF₄", "note": "[surface] + Zn(C₂H₅)₂ → [vacancy] + ZrF₃(C₂H₅) + ZnF(C₂H₅). Its own record lists a doubt.", "r²SCAN+rVV10": 4.09, "HSE06-D3(BJ)": 3.84, "rev-vdW-DF2": 3.51, "ωB97M-V": 4.12}, {"member": "fluorinated bixbyite In₂O₃(111), with 3.4 F per nm²", "note": "[surface] + Zn(C₂H₅)₂ → [vacancy] + InF₂(C₂H₅) + ZnF(C₂H₅).", "r²SCAN+rVV10": 5.79, "HSE06-D3(BJ)": 5.29, "rev-vdW-DF2": 4.62, "RPBE": 3.04, "ωB97M-V": 5.82}, {"member": "fluorinated monoclinic HfO₂(-111), with 18.3 F per nm²", "note": "[surface] + Zn(C₂H₅)₂ → [vacancy] + HfF₃(C₂H₅) + ZnF(C₂H₅). It starts from a rebuilt surface, 1.19 eV below the prepared one in r²SCAN+rVV10, in which the Hf atom has already come out onto the surface, 6.3 Å from its site, and has 6 F as neighbours. An O and an F have also traded sites 8 Å from that atom, which gives 0.2 eV of that gain. The whole face can rebuild to a lower form. Its own record lists a doubt.", "r²SCAN+rVV10": 3.81, "HSE06-D3(BJ)": 3.6, "rev-vdW-DF2": 3.19, "RPBE": 2.06, "ωB97M-V": 3.9}, {"member": "fluorinated monoclinic ZrO₂(-111), with 18.0 F per nm²", "note": "[surface] + Zn(C₂H₅)₂ → [vacancy] + ZrF₃(C₂H₅) + ZnF(C₂H₅). It starts from a rebuilt surface, 0.85 eV below the prepared one in r²SCAN+rVV10, in which the Zr atom has already come out onto the surface, 6.4 Å from its site, and has 6 F as neighbours. An O and an F have also traded sites 8 Å from that atom, which gives 0.2 eV of that gain. The whole face can rebuild to a lower form. Its own record lists a doubt.", "r²SCAN+rVV10": 3.78, "HSE06-D3(BJ)": 3.57, "rev-vdW-DF2": 3.21, "RPBE": 2.03, "ωB97M-V": 3.85}, {"member": "fluorinated rutile SnO₂(110), with 9.3 F per nm²", "note": "[surface] + Zn(C₂H₅)₂ → [vacancy] + SnF₃(C₂H₅) + ZnF(C₂H₅). Its own record lists a doubt.", "r²SCAN+rVV10": 4.94, "HSE06-D3(BJ)": 4.67, "rev-vdW-DF2": 3.61, "RPBE": 1.67, "ωB97M-V": 4.94}, {"member": "fluorinated wurtzite ZnO(10-10), with 11.9 F per nm²", "note": "[surface] + Zn(C₂H₅)₂ → [vacancy] + 2 ZnF(C₂H₅). Around the vacancy, 1 of the surface's own O has changed site. That state's energy includes this, on which the methods can differ much. The whole face can rebuild to a lower form.", "r²SCAN+rVV10": 2.16, "HSE06-D3(BJ)": 2.03, "rev-vdW-DF2": 1.58, "RPBE": 0.8, "ωB97M-V": 2.12}, {"member": "fluorinated α-Al₂O₃(0001), with 10.2 F per nm²", "note": "[surface] + Zn(C₂H₅)₂ → [vacancy] + AlF₂(C₂H₅) + ZnF(C₂H₅). It starts from a rebuilt surface, 0.97 eV below the prepared one in r²SCAN+rVV10, in which the Al atom has moved 5.5 Å and has 3 F and 3 O as neighbours. Its own record lists a doubt.", "r²SCAN+rVV10": 5.01, "HSE06-D3(BJ)": 4.8, "rev-vdW-DF2": 4.38, "RPBE": 3.32, "ωB97M-V": 4.83}, {"member": "fluorinated α-Al₂O₃(0001), with 15.3 F per nm²", "note": "[surface] + Zn(C₂H₅)₂ → [vacancy] + AlF₂(C₂H₅) + ZnF(C₂H₅). Its own record lists a doubt.", "r²SCAN+rVV10": 5.41, "HSE06-D3(BJ)": 5.12, "rev-vdW-DF2": 4.5, "RPBE": 2.91, "ωB97M-V": 5.2}, {"member": "fluorinated β-Ga₂O₃(010), with 11.6 F per nm²", "note": "[surface] + Zn(C₂H₅)₂ → [vacancy] + GaF₂(C₂H₅) + ZnF(C₂H₅). In r²SCAN+rVV10 the vacancy can heal by 1.2 eV. The whole face can rebuild to a lower form.", "r²SCAN+rVV10": 4.24, "HSE06-D3(BJ)": 3.64, "rev-vdW-DF2": 3.21, "RPBE": 1.48, "ωB97M-V": 4.18}, {"member": "α-AlF₃(01-12) at its fivefold site", "note": "[surface] + Zn(C₂H₅)₂ → [vacancy] + AlF₂(C₂H₅) + ZnF(C₂H₅). In r²SCAN+rVV10 the vacancy can heal by 0.7 eV.", "r²SCAN+rVV10": 6.24, "HSE06-D3(BJ)": 5.75, "rev-vdW-DF2": 5.25, "RPBE": 3.7, "ωB97M-V": 6.0}, {"member": "α-AlF₃(01-12) at its sixfold site", "note": "[surface] + Zn(C₂H₅)₂ → [vacancy] + AlF₂(C₂H₅) + ZnF(C₂H₅). In r²SCAN+rVV10 the vacancy can heal by 0.8 eV.", "r²SCAN+rVV10": 6.31, "HSE06-D3(BJ)": 5.82, "rev-vdW-DF2": 5.3, "RPBE": 3.78, "ωB97M-V": 6.06}, {"member": "α-AlF₃(01-12) with one added AlF₃ unit", "note": "[surface] + Zn(C₂H₅)₂ → [vacancy] + AlF₂(C₂H₅) + ZnF(C₂H₅).", "r²SCAN+rVV10": 4.06, "HSE06-D3(BJ)": 3.71, "rev-vdW-DF2": 3.34, "RPBE": 2.28, "ωB97M-V": 3.85}, {"member": "α-AlF₃(11-20)", "note": "[surface] + Zn(C₂H₅)₂ → [vacancy] + AlF₂(C₂H₅) + ZnF(C₂H₅). In r²SCAN+rVV10 the vacancy can heal by 0.9 eV.", "r²SCAN+rVV10": 4.83, "HSE06-D3(BJ)": 4.42, "rev-vdW-DF2": 4.01, "RPBE": 2.7, "ωB97M-V": 4.59}, {"member": "β-PbF₂(111)", "note": "[surface] + Zn(C₂H₅)₂ → [vacancy] + PbF(C₂H₅) + ZnF(C₂H₅). With a first anionic ligand this site rebuilds locally, which in three cases gained only 0.1 to 0.2 eV in r²SCAN+rVV10. The other methods probably differ mostly over that, and not over the exchange. The vacancy rebuilds likewise. The whole face can rebuild to a lower form. Its own record lists a doubt.", "r²SCAN+rVV10": 3.17, "HSE06-D3(BJ)": 3.48, "rev-vdW-DF2": 3.66, "RPBE": 3.32, "ωB97M-V": 3.19}, {"member": "β-ZrF₄(-111)", "note": "[surface] + Zn(C₂H₅)₂ → [vacancy] + ZrF₃(C₂H₅) + ZnF(C₂H₅).", "r²SCAN+rVV10": 3.86, "HSE06-D3(BJ)": 3.53, "rev-vdW-DF2": 3.14, "ωB97M-V": 3.89}, {"member": "β-ZrF₄(100)", "note": "[surface] + Zn(C₂H₅)₂ → [vacancy] + ZrF₃(C₂H₅) + ZnF(C₂H₅).", "r²SCAN+rVV10": 4.57, "HSE06-D3(BJ)": 4.21, "rev-vdW-DF2": 3.68, "RPBE": 1.79, "ωB97M-V": 4.64}, {"member": "β-ZrF₄(100) with one added ZrF₄ unit", "note": "[surface] + Zn(C₂H₅)₂ → [vacancy] + ZrF₃(C₂H₅) + ZnF(C₂H₅). It starts from a rebuilt surface, 0.06 eV below the prepared one in r²SCAN+rVV10, in which the Zr atom has 6 F as neighbours. HSE06-D3(BJ), rev-vdW-DF2 and above all RPBE put the prepared surface below the rebuilt one, which shifts their values wherever only one side is rebuilt.", "r²SCAN+rVV10": 3.22, "HSE06-D3(BJ)": 2.65, "rev-vdW-DF2": 2.33, "ωB97M-V": 3.27}]}]}